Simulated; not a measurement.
{"series": "On fluorides and fluorinated surfaces, a metal atom takes 2 Cl in exchange for the surface's halide", "what_changes": "the surface", "about": "These values are gathered from the members' own records, and the series may have further members that aren't given here. A pair of members is compared in the methods that have both. The methods disagree on it if two put it in opposite orders, each by more than any stated margin, and it's otherwise too close to tell if one is within that margin. Signs are counted likewise. A percentage is null where the mean size is within the margin. Agreement between methods doesn't show that they're right.", "quantities": [{"quantity": "the energy to take up the last ligand from its acid, in eV", "methods_and_checks": ["A model of a step in thermal atomic layer etching. Materials and reagents are varied systematically, so this pair needn't be a known or workable etch. Each value is the energy of its equation's right side less the left, so a large positive one is a very unfavourable step. What isn't in square brackets is a gas. Each gas is the one written molecule, though some would condense or form dimers, as those of Al and Ga do strongly. Plane-wave PAW DFT, with no zero-point terms. Learned potentials proposed the structures, r²SCAN+rVV10 converged them, and any other method is a single point on those. RPBE has no dispersion term, so can put a state that dispersion binds, as it does a large adsorbed molecule, far too high. This sort missed our check against the temperatures at which chlorosilanes and TiCl₄ begin to etch fluoride powders, which tests only an order. Over 17 cases, the energy of an atom's whole removal from one flat face in r²SCAN+rVV10 put 28 of 38 like pairs (74%) in the measured order, where the mark was 75% and chance gives 50%. Those cases rest on seven slabs, and no other ligand or sort of surface was tested. With two or more ligands on the atom, one search alone can miss a far lower form. "], "members": [{"member": "AlN(0001), with three F for every four top Al atoms", "note": "[Al with 1 Cl] + HCl → [Al with 2 Cl] + HF. With 1 Cl, 5 of the surface's own F have gone to new sites, and that state's energy includes this, on which the methods can differ much. With 2 Cl, 4 of the surface's own F have gone to new sites, and that state's energy includes this, on which the methods can differ much. Its own record lists a doubt.", "r²SCAN+rVV10": -0.06, "HSE06-D3(BJ)": -0.3, "rev-vdW-DF2": -0.03, "RPBE": 0.07, "ωB97M-V": -0.06}, {"member": "BaF₂(111)", "note": "[Ba with 1 Cl] + HCl → [Ba with 2 Cl] + HF.", "rev-vdW-DF2": -0.13, "RPBE": -0.04, "ωB97M-V": -0.23}, {"member": "CaF₂(111)", "note": "[Ca with 1 Cl] + HCl → [Ca with 2 Cl] + HF.", "r²SCAN+rVV10": -0.1, "rev-vdW-DF2": -0.03, "RPBE": 0.1}, {"member": "CdF₂(111)", "note": "[Cd with 1 Cl] + HCl → [Cd with 2 Cl] + HF.", "HSE06-D3(BJ)": -0.86, "rev-vdW-DF2": -0.69, "RPBE": -0.48, "ωB97M-V": -0.72}, {"member": "CoF₂(110)", "note": "[Co with 1 Cl] + HCl → [Co with 2 Cl] + HF. HSE06-D3(BJ), RPBE and rev-vdW-DF2 are less sure here. Its own record lists a doubt.", "r²SCAN+rVV10": -0.31, "RPBE": -0.03}, {"member": "CrF₃(01-12) at its fivefold site", "note": "[Cr with 1 Cl] + HCl → [Cr with 2 Cl] + HF. By a learned potential, the surface with 2 Cl on its Cr atom and 2 F fewer is metastable by about 0.4 eV. HSE06-D3(BJ) and rev-vdW-DF2 are less sure here. Its own record lists a doubt.", "r²SCAN+rVV10": 0.17, "HSE06-D3(BJ)": 0.28, "rev-vdW-DF2": 0.13, "RPBE": 0.41, "ωB97M-V": 0.23}, {"member": "FeF₃(01-12) at its fivefold site", "note": "[Fe with 1 Cl] + HCl → [Fe with 2 Cl] + HF. By a learned potential, the surface with 2 Cl on its Fe atom and 2 F fewer is metastable by about 0.7 eV. HSE06-D3(BJ) is less sure here.", "r²SCAN+rVV10": 0.13, "HSE06-D3(BJ)": 0.28, "RPBE": 0.6, "ωB97M-V": 0.17}, {"member": "GaF₃(01-12) at its fivefold site", "note": "[Ga with 1 Cl] + HCl → [Ga with 2 Cl] + HF. By a learned potential, the surface with 2 Cl on its Ga atom and 2 F fewer is metastable by about 0.7 eV.", "r²SCAN+rVV10": 0.25, "HSE06-D3(BJ)": 0.16, "rev-vdW-DF2": 0.21, "RPBE": 0.47}, {"member": "GaF₃(01-12) at its sixfold site", "note": "[Ga with 1 Cl] + HCl → [Ga with 2 Cl] + HF. By a learned potential, the surface with 2 Cl on its Ga atom and 2 F fewer is metastable by about 0.5 eV.", "r²SCAN+rVV10": 0.17, "HSE06-D3(BJ)": 0.13, "RPBE": 0.5}, {"member": "GaF₃(01-12) with one added GaF₃ unit", "note": "[Ga with 1 Cl] + HCl → [Ga with 2 Cl] + HF.", "rev-vdW-DF2": -0.21, "RPBE": -0.07, "ωB97M-V": -0.16}, {"member": "GaN(0001), with three F for every four top Ga atoms", "note": "[Ga with 1 Cl] + HCl → [Ga with 2 Cl] + HF. With 1 Cl, a ligand is mainly bonded to a neighbouring Ga atom. With 2 Cl, a ligand is mainly bonded to a neighbouring Ga atom. Its own record lists a doubt.", "r²SCAN+rVV10": -0.37, "HSE06-D3(BJ)": -0.55, "rev-vdW-DF2": -0.38, "ωB97M-V": -0.41}, {"member": "HfF₄(-111)", "note": "[Hf with 1 Cl] + HCl → [Hf with 2 Cl] + HF. This slab ends otherwise than ZrF₄'s of the same face, with two terminal F on the site for one, so their difference isn't the element's.", "HSE06-D3(BJ)": 0.11, "rev-vdW-DF2": 0.23, "RPBE": 0.34, "ωB97M-V": 0.21}, {"member": "HfF₄(100)", "note": "[Hf with 1 Cl] + HCl → [Hf with 2 Cl] + HF.", "r²SCAN+rVV10": 0.36, "rev-vdW-DF2": 0.4, "RPBE": 0.61, "ωB97M-V": 0.31}, {"member": "HfF₄(100) with one added HfF₄ unit", "note": "[Hf with 1 Cl] + HCl → [Hf with 2 Cl] + HF. It starts from a rebuilt surface, 0.09 eV below the prepared one in r²SCAN+rVV10, in which the Hf atom has 6 F as neighbours. HSE06-D3(BJ), rev-vdW-DF2 and above all RPBE put the prepared surface below the rebuilt one, which shifts their values wherever only one side is rebuilt. With 2 Cl, 1 of the surface's own F has gone to a new site, and that state's energy includes this, on which the methods can differ much."}, {"member": "InF₃(01-12)", "note": "[In with 1 Cl] + HCl → [In with 2 Cl] + HF. By a learned potential, the surface with 2 Cl on its In atom and 2 F fewer is metastable by about 0.3 eV.", "r²SCAN+rVV10": 0.02, "HSE06-D3(BJ)": -0.09, "rev-vdW-DF2": -0.04, "RPBE": 0.18, "ωB97M-V": 0.0}, {"member": "LaF₃(0001)", "note": "[La with 1 Cl] + HCl → [La with 2 Cl] + HF.", "r²SCAN+rVV10": -0.13, "HSE06-D3(BJ)": -0.28, "rev-vdW-DF2": -0.08, "RPBE": 0.11, "ωB97M-V": -0.17}, {"member": "MgF₂(110)", "note": "No reliable value was found."}, {"member": "NiF₂(110)", "note": "No reliable value was found."}, {"member": "ScF₃(100) at its fivefold site", "note": "[Sc with 1 Cl] + HCl → [Sc with 2 Cl] + HF. Its own record lists a doubt.", "r²SCAN+rVV10": 0.07, "HSE06-D3(BJ)": 0.1, "rev-vdW-DF2": 0.23, "RPBE": 0.62, "ωB97M-V": 0.06}, {"member": "ScF₃(100) at its sixfold site", "note": "[Sc with 1 Cl] + HCl → [Sc with 2 Cl] + HF. Its own record lists a doubt.", "r²SCAN+rVV10": 0.04, "HSE06-D3(BJ)": 0.08, "rev-vdW-DF2": 0.21, "RPBE": 0.61, "ωB97M-V": 0.03}, {"member": "SnF₄(001)", "note": "[Sn with 1 Cl] + HCl → [Sn with 2 Cl] + HF. With 2 Cl, 1 Cl lies under the surface, and no way there was calculated. So that state's energy isn't that of binding on top. By a learned potential, the surface with 2 Cl on its Sn atom and 2 F fewer is metastable by about 0.6 eV.", "r²SCAN+rVV10": 0.5, "RPBE": 0.4}, {"member": "YF₃(010)", "note": "[Y with 1 Cl] + HCl → [Y with 2 Cl] + HF. With 2 Cl, a ligand is mainly bonded to a neighbouring Y atom.", "r²SCAN+rVV10": 0.11, "HSE06-D3(BJ)": 0.0, "rev-vdW-DF2": 0.16, "RPBE": 0.33, "ωB97M-V": 0.07}, {"member": "YF₃(010) with one added YF₃ unit", "note": "[Y with 1 Cl] + HCl → [Y with 2 Cl] + HF.", "r²SCAN+rVV10": 0.33, "HSE06-D3(BJ)": 0.21, "rev-vdW-DF2": 0.36, "RPBE": 0.52, "ωB97M-V": 0.31}, {"member": "ZnF₂(101)", "note": "[Zn with 1 Cl] + HCl → [Zn with 2 Cl] + HF.", "HSE06-D3(BJ)": -0.38, "RPBE": -0.13}, {"member": "ZnF₂(110)", "note": "[Zn with 1 Cl] + HCl → [Zn with 2 Cl] + HF.", "r²SCAN+rVV10": -0.3, "HSE06-D3(BJ)": -0.38, "RPBE": 0.03}, {"member": "ZnF₂(110) with one added ZnF₂ unit", "note": "[Zn with 1 Cl] + HCl → [Zn with 2 Cl] + HF.", "HSE06-D3(BJ)": -0.45, "rev-vdW-DF2": -0.34, "ωB97M-V": -0.34}, {"member": "amorphous AlF₃", "note": "[Al with 1 Cl] + HCl → [Al with 2 Cl] + HF. Its own record lists a doubt.", "r²SCAN+rVV10": 0.49, "HSE06-D3(BJ)": 0.33, "rev-vdW-DF2": 0.44, "RPBE": 0.5, "ωB97M-V": 0.44}, {"member": "amorphous AlOF", "note": "[Al with 1 Cl] + HCl → [Al with 2 Cl] + HF. It starts from a rebuilt surface, 0.21 eV below the prepared one in r²SCAN+rVV10, in which the Al atom has 4 F and 2 O as neighbours. An O and an F have also traded sites about 5 Å from that atom, which gives 0.05 eV of that gain. With 1 Cl, 1 of the surface's own O has changed site. That state's energy includes this, on which the methods can differ much. With 2 Cl, a ligand is mainly bonded to a neighbouring Al atom. Its own record lists a doubt.", "r²SCAN+rVV10": 0.37, "HSE06-D3(BJ)": 0.21, "rev-vdW-DF2": 0.34, "RPBE": 0.56}, {"member": "amorphous Al₂O₃ with 7.2 F per nm²", "note": "[Al with 1 Cl] + HCl → [Al with 2 Cl] + HF. The whole face can rebuild to a lower form. Its own record lists a doubt.", "r²SCAN+rVV10": 0.41, "ωB97M-V": 0.36}, {"member": "amorphous GaF₃", "note": "[Ga with 1 Cl] + HCl → [Ga with 2 Cl] + HF. Its own record lists a doubt.", "r²SCAN+rVV10": -0.11, "HSE06-D3(BJ)": -0.21, "RPBE": 0.09, "ωB97M-V": -0.1}, {"member": "amorphous HfF₄", "note": "[Hf with 1 Cl] + HCl → [Hf with 2 Cl] + HF. Its own record lists a doubt.", "r²SCAN+rVV10": 0.25, "HSE06-D3(BJ)": 0.15, "RPBE": 0.41, "ωB97M-V": 0.23}, {"member": "amorphous HfOF₂", "note": "[Hf with 1 Cl] + HCl → [Hf with 2 Cl] + HF. It starts from a rebuilt surface, 0.24 eV below the prepared one in r²SCAN+rVV10, in which the Hf atom has moved 2.1 Å and has 6 F and 1 O as neighbours. With 2 Cl, 1 of the surface's own F has gone to a new site, and that state's energy includes this, on which the methods can differ much. Its own record lists a doubt.", "r²SCAN+rVV10": 0.37, "rev-vdW-DF2": 0.25, "ωB97M-V": 0.37}, {"member": "amorphous HfO₂ with 6.7 F per nm²", "note": "[Hf with 1 Cl] + HCl → [Hf with 2 Cl] + HF. It starts from a rebuilt surface, 0.21 eV below the prepared one in r²SCAN+rVV10, in which the Hf atom has 5 F and 1 O as neighbours. An O and an F beside that atom have traded sites. The whole face can rebuild to a lower form. Its own record lists a doubt.", "r²SCAN+rVV10": 0.25, "HSE06-D3(BJ)": 0.09, "rev-vdW-DF2": 0.23, "ωB97M-V": 0.25}, {"member": "amorphous ZrF₄", "note": "[Zr with 1 Cl] + HCl → [Zr with 2 Cl] + HF. By a learned potential, the surface with 2 Cl on its Zr atom and 2 F fewer is metastable by about 0.2 eV. Its own record lists a doubt.", "r²SCAN+rVV10": 0.62, "HSE06-D3(BJ)": 0.44, "rev-vdW-DF2": 0.57, "ωB97M-V": 0.63}, {"member": "fluorinated MgO(111), with 13.1 F per nm²", "note": "[Mg with 1 Cl] + HCl → [Mg with 2 Cl] + HF. Its own record lists a doubt.", "r²SCAN+rVV10": 0.87, "HSE06-D3(BJ)": 0.64, "RPBE": 1.07, "ωB97M-V": 0.81}, {"member": "fluorinated anatase TiO₂(101), with 10.3 F per nm²", "note": "[Ti with 1 Cl] + HCl → [Ti with 2 Cl] + HF. By a learned potential, the surface with 2 Cl on its Ti atom and 2 F fewer is metastable by about 0.2 eV.", "r²SCAN+rVV10": 0.38, "HSE06-D3(BJ)": 0.21, "rev-vdW-DF2": 0.34, "RPBE": 0.57, "ωB97M-V": 0.37}, {"member": "fluorinated bixbyite In₂O₃(111), with 3.4 F per nm²", "note": "[In with 1 Cl] + HCl → [In with 2 Cl] + HF. By a learned potential, the surface with 2 Cl on its In atom and 2 F fewer is metastable by about 0.5 eV.", "r²SCAN+rVV10": -0.31, "HSE06-D3(BJ)": -0.52, "rev-vdW-DF2": -0.31, "RPBE": -0.11, "ωB97M-V": -0.36}, {"member": "fluorinated bixbyite Y₂O₃(111), with 3.1 F per nm²", "note": "[Y with 1 Cl] + HCl → [Y with 2 Cl] + HF. By a learned potential, the surface with 2 Cl on its Y atom and 2 F fewer is metastable by about 0.8 eV.", "r²SCAN+rVV10": 0.06, "HSE06-D3(BJ)": -0.11, "rev-vdW-DF2": 0.1, "ωB97M-V": 0.04}, {"member": "fluorinated monoclinic HfO₂(-111), with 18.3 F per nm²", "note": "[Hf with 1 Cl] + HCl → [Hf with 2 Cl] + HF. It starts from a rebuilt surface, 1.19 eV below the prepared one in r²SCAN+rVV10, in which the Hf atom has already come out onto the surface, 6.3 Å from its site, and has 6 F as neighbours. An O and an F have also traded sites 8 Å from that atom, which gives 0.2 eV of that gain. The whole face can rebuild to a lower form. Its own record lists a doubt.", "r²SCAN+rVV10": 0.25, "HSE06-D3(BJ)": 0.15, "ωB97M-V": 0.23}, {"member": "fluorinated monoclinic ZrO₂(-111), with 18.0 F per nm²", "note": "[Zr with 1 Cl] + HCl → [Zr with 2 Cl] + HF. It starts from a rebuilt surface, 0.85 eV below the prepared one in r²SCAN+rVV10, in which the Zr atom has already come out onto the surface, 6.4 Å from its site, and has 6 F as neighbours. An O and an F have also traded sites 8 Å from that atom, which gives 0.2 eV of that gain. The whole face can rebuild to a lower form. Its own record lists a doubt.", "r²SCAN+rVV10": 0.25, "HSE06-D3(BJ)": 0.16}, {"member": "fluorinated rutile SnO₂(110), with 9.3 F per nm²", "note": "[Sn with 1 Cl] + HCl → [Sn with 2 Cl] + HF. With 2 Cl, 1 of the surface's own O has changed site. That state's energy includes this, on which the methods can differ much. With 2 Cl, the Sn atom has moved 2.6 Å from its site, and is already partly removed. By a learned potential, the surface with 2 Cl on its Sn atom and 2 F fewer is metastable by about 2.5 eV. Its own record lists a doubt.", "r²SCAN+rVV10": 2.4, "HSE06-D3(BJ)": 2.22, "rev-vdW-DF2": 1.84, "RPBE": 1.17, "ωB97M-V": 2.42}, {"member": "fluorinated wurtzite ZnO(10-10), with 11.9 F per nm²", "note": "[Zn with 1 Cl] + HCl → [Zn with 2 Cl] + HF. The whole face can rebuild to a lower form.", "r²SCAN+rVV10": -0.43, "HSE06-D3(BJ)": -0.55, "rev-vdW-DF2": -0.43, "RPBE": -0.3, "ωB97M-V": -0.44}, {"member": "fluorinated α-Al₂O₃(0001), with 10.2 F per nm²", "note": "[Al with 1 Cl] + HCl → [Al with 2 Cl] + HF. It starts from a rebuilt surface, 0.97 eV below the prepared one in r²SCAN+rVV10, in which the Al atom has moved 5.5 Å and has 3 F and 3 O as neighbours. By a learned potential, the surface with 2 Cl on its Al atom and 2 F fewer is metastable by about 0.2 eV. Its own record lists a doubt.", "r²SCAN+rVV10": 0.4, "rev-vdW-DF2": 0.38, "RPBE": 0.5, "ωB97M-V": 0.34}, {"member": "fluorinated α-Al₂O₃(0001), with 15.3 F per nm²", "note": "[Al with 1 Cl] + HCl → [Al with 2 Cl] + HF. Its own record lists a doubt.", "r²SCAN+rVV10": 1.34, "HSE06-D3(BJ)": 1.12, "rev-vdW-DF2": 1.27, "ωB97M-V": 1.25}, {"member": "fluorinated β-Ga₂O₃(010), with 11.6 F per nm²", "note": "[Ga with 1 Cl] + HCl → [Ga with 2 Cl] + HF. By a learned potential, the surface with 2 Cl on its Ga atom and 2 F fewer is metastable by about 0.3 eV. The whole face can rebuild to a lower form.", "r²SCAN+rVV10": 0.0, "HSE06-D3(BJ)": -0.17, "rev-vdW-DF2": -0.05, "RPBE": 0.09, "ωB97M-V": -0.02}, {"member": "α-AlF₃(01-12) at its fivefold site", "note": "[Al with 1 Cl] + HCl → [Al with 2 Cl] + HF. By a learned potential, the surface with 1 Cl on its Al atom and 1 F fewer is metastable by about 0.7 eV.", "r²SCAN+rVV10": 0.52, "HSE06-D3(BJ)": 0.44, "rev-vdW-DF2": 0.54, "RPBE": 0.74, "ωB97M-V": 0.47}, {"member": "α-AlF₃(01-12) at its sixfold site", "note": "[Al with 1 Cl] + HCl → [Al with 2 Cl] + HF. By a learned potential, the surface with 2 Cl on its Al atom and 2 F fewer is metastable by about 0.6 eV.", "HSE06-D3(BJ)": 0.81, "rev-vdW-DF2": 0.87, "RPBE": 1.16, "ωB97M-V": 0.85}, {"member": "α-AlF₃(01-12) with one added AlF₃ unit", "note": "[Al with 1 Cl] + HCl → [Al with 2 Cl] + HF. With 2 Cl, the Al atom has moved 3.6 Å from its site. By a learned potential, the surface with 2 Cl on its Al atom and 2 F fewer is metastable by about 0.2 eV.", "r²SCAN+rVV10": 0.46, "HSE06-D3(BJ)": 0.37, "rev-vdW-DF2": 0.4, "RPBE": 0.53, "ωB97M-V": 0.41}, {"member": "α-AlF₃(11-20)", "note": "[Al with 1 Cl] + HCl → [Al with 2 Cl] + HF. By a learned potential, the surface with 2 Cl on its Al atom and 2 F fewer is metastable by about 0.6 eV.", "r²SCAN+rVV10": 0.78, "rev-vdW-DF2": 0.77, "RPBE": 0.99, "ωB97M-V": 0.76}, {"member": "β-PbF₂(111)", "note": "[Pb with 1 Cl] + HCl → [Pb with 2 Cl] + HF. With 1 Cl, 1 of the surface's own F has gone to a new site, and that state's energy includes this, on which the methods can differ much. With 2 Cl, 1 of the surface's own F has gone to a new site, and that state's energy includes this, on which the methods can differ much. With a first anionic ligand this site rebuilds locally, which in three cases gained only 0.1 to 0.2 eV in r²SCAN+rVV10. The other methods probably differ mostly over that, and not over the exchange. The vacancy rebuilds likewise. The whole face can rebuild to a lower form. Its own record lists a doubt.", "HSE06-D3(BJ)": -0.49, "rev-vdW-DF2": -0.3, "ωB97M-V": -0.31}, {"member": "β-ZrF₄(-111)", "note": "[Zr with 1 Cl] + HCl → [Zr with 2 Cl] + HF.", "r²SCAN+rVV10": 0.49, "HSE06-D3(BJ)": 0.36, "rev-vdW-DF2": 0.52, "ωB97M-V": 0.52}, {"member": "β-ZrF₄(100)", "note": "[Zr with 1 Cl] + HCl → [Zr with 2 Cl] + HF.", "r²SCAN+rVV10": 0.34, "HSE06-D3(BJ)": 0.25, "rev-vdW-DF2": 0.38, "RPBE": 0.61}, {"member": "β-ZrF₄(100) with one added ZrF₄ unit", "note": "[Zr with 1 Cl] + HCl → [Zr with 2 Cl] + HF. It starts from a rebuilt surface, 0.06 eV below the prepared one in r²SCAN+rVV10, in which the Zr atom has 6 F as neighbours. HSE06-D3(BJ), rev-vdW-DF2 and above all RPBE put the prepared surface below the rebuilt one, which shifts their values wherever only one side is rebuilt.", "r²SCAN+rVV10": 0.37, "ωB97M-V": 0.38}]}, {"quantity": "the energy to take up the last ligand from another reagent, in eV", "methods_and_checks": ["A model of a step in thermal atomic layer etching. Materials and reagents are varied systematically, so this pair needn't be a known or workable etch. Each value is the energy of its equation's right side less the left, so a large positive one is a very unfavourable step. What isn't in square brackets is a gas. Each gas is the one written molecule, though some would condense or form dimers, as those of Al and Ga do strongly. Plane-wave PAW DFT, with no zero-point terms. Learned potentials proposed the structures, r²SCAN+rVV10 converged them, and any other method is a single point on those. RPBE has no dispersion term, so can put a state that dispersion binds, as it does a large adsorbed molecule, far too high. This sort missed our check against the temperatures at which chlorosilanes and TiCl₄ begin to etch fluoride powders, which tests only an order. Over 17 cases, the energy of an atom's whole removal from one flat face in r²SCAN+rVV10 put 28 of 38 like pairs (74%) in the measured order, where the mark was 75% and chance gives 50%. Those cases rest on seven slabs, and no other ligand or sort of surface was tested. With two or more ligands on the atom, one search alone can miss a far lower form. "], "members": [{"member": "AlN(0001), with three F for every four top Al atoms", "note": "[Al with 1 Cl] + SiCl₄ → [Al with 2 Cl] + SiFCl₃. With 1 Cl, 5 of the surface's own F have gone to new sites, and that state's energy includes this, on which the methods can differ much. With 2 Cl, 4 of the surface's own F have gone to new sites, and that state's energy includes this, on which the methods can differ much. Its own record lists a doubt.", "r²SCAN+rVV10": -0.6, "rev-vdW-DF2": -0.51, "ωB97M-V": -0.58}, {"member": "BaF₂(111)", "note": "[Ba with 1 Cl] + SiCl₄ → [Ba with 2 Cl] + SiFCl₃.", "HSE06-D3(BJ)": -0.78, "rev-vdW-DF2": -0.61, "RPBE": -0.5, "ωB97M-V": -0.75}, {"member": "CaF₂(111)", "note": "[Ca with 1 Cl] + SiCl₄ → [Ca with 2 Cl] + SiFCl₃.", "r²SCAN+rVV10": -0.64, "HSE06-D3(BJ)": -0.68, "rev-vdW-DF2": -0.51, "RPBE": -0.37, "ωB97M-V": -0.64}, {"member": "CdF₂(111)", "note": "[Cd with 1 Cl] + SiCl₄ → [Cd with 2 Cl] + SiFCl₃.", "r²SCAN+rVV10": -1.26, "HSE06-D3(BJ)": -1.3, "rev-vdW-DF2": -1.17, "RPBE": -0.94, "ωB97M-V": -1.24}, {"member": "CoF₂(110)", "note": "[Co with 1 Cl] + SiCl₄ → [Co with 2 Cl] + SiFCl₃. HSE06-D3(BJ), RPBE and rev-vdW-DF2 are less sure here. Its own record lists a doubt.", "r²SCAN+rVV10": -0.85, "HSE06-D3(BJ)": -0.76, "rev-vdW-DF2": -0.83, "RPBE": -0.49}, {"member": "CrF₃(01-12) at its fivefold site", "note": "[Cr with 1 Cl] + SiCl₄ → [Cr with 2 Cl] + SiFCl₃. By a learned potential, the surface with 2 Cl on its Cr atom and 2 F fewer is metastable by about 0.4 eV. HSE06-D3(BJ) and rev-vdW-DF2 are less sure here. Its own record lists a doubt.", "r²SCAN+rVV10": -0.37, "HSE06-D3(BJ)": -0.16, "RPBE": -0.05}, {"member": "FeF₃(01-12) at its fivefold site", "note": "[Fe with 1 Cl] + SiCl₄ → [Fe with 2 Cl] + SiFCl₃. By a learned potential, the surface with 2 Cl on its Fe atom and 2 F fewer is metastable by about 0.7 eV. HSE06-D3(BJ) is less sure here.", "r²SCAN+rVV10": -0.41, "HSE06-D3(BJ)": -0.15}, {"member": "GaF₃(01-12) at its fivefold site", "note": "[Ga with 1 Cl] + SiCl₄ → [Ga with 2 Cl] + SiFCl₃. By a learned potential, the surface with 2 Cl on its Ga atom and 2 F fewer is metastable by about 0.7 eV.", "r²SCAN+rVV10": -0.3, "RPBE": 0.01, "ωB97M-V": -0.28}, {"member": "GaF₃(01-12) at its sixfold site", "note": "[Ga with 1 Cl] + SiCl₄ → [Ga with 2 Cl] + SiFCl₃. By a learned potential, the surface with 2 Cl on its Ga atom and 2 F fewer is metastable by about 0.5 eV.", "r²SCAN+rVV10": -0.37, "HSE06-D3(BJ)": -0.3, "rev-vdW-DF2": -0.34, "RPBE": 0.04, "ωB97M-V": -0.33}, {"member": "GaF₃(01-12) with one added GaF₃ unit", "note": "[Ga with 1 Cl] + SiCl₄ → [Ga with 2 Cl] + SiFCl₃.", "r²SCAN+rVV10": -0.68, "HSE06-D3(BJ)": -0.7, "rev-vdW-DF2": -0.69, "RPBE": -0.53, "ωB97M-V": -0.68}, {"member": "GaN(0001), with three F for every four top Ga atoms", "note": "[Ga with 1 Cl] + SiCl₄ → [Ga with 2 Cl] + SiFCl₃. With 1 Cl, a ligand is mainly bonded to a neighbouring Ga atom. With 2 Cl, a ligand is mainly bonded to a neighbouring Ga atom. Its own record lists a doubt.", "r²SCAN+rVV10": -0.92, "HSE06-D3(BJ)": -0.99, "rev-vdW-DF2": -0.86, "ωB97M-V": -0.93}, {"member": "HfF₄(-111)", "note": "[Hf with 1 Cl] + SiCl₄ → [Hf with 2 Cl] + SiFCl₃. This slab ends otherwise than ZrF₄'s of the same face, with two terminal F on the site for one, so their difference isn't the element's.", "rev-vdW-DF2": -0.25, "RPBE": -0.13}, {"member": "HfF₄(100)", "note": "[Hf with 1 Cl] + SiCl₄ → [Hf with 2 Cl] + SiFCl₃.", "r²SCAN+rVV10": -0.18, "HSE06-D3(BJ)": -0.17, "rev-vdW-DF2": -0.08, "RPBE": 0.15, "ωB97M-V": -0.21}, {"member": "HfF₄(100) with one added HfF₄ unit", "note": "[Hf with 1 Cl] + SiCl₄ → [Hf with 2 Cl] + SiFCl₃. It starts from a rebuilt surface, 0.09 eV below the prepared one in r²SCAN+rVV10, in which the Hf atom has 6 F as neighbours. HSE06-D3(BJ), rev-vdW-DF2 and above all RPBE put the prepared surface below the rebuilt one, which shifts their values wherever only one side is rebuilt. With 2 Cl, 1 of the surface's own F has gone to a new site, and that state's energy includes this, on which the methods can differ much.", "r²SCAN+rVV10": -0.15, "RPBE": -0.2, "ωB97M-V": -0.17}, {"member": "InF₃(01-12)", "note": "[In with 1 Cl] + SiCl₄ → [In with 2 Cl] + SiFCl₃. By a learned potential, the surface with 2 Cl on its In atom and 2 F fewer is metastable by about 0.3 eV.", "r²SCAN+rVV10": -0.53, "HSE06-D3(BJ)": -0.52, "rev-vdW-DF2": -0.52, "RPBE": -0.28, "ωB97M-V": -0.52}, {"member": "LaF₃(0001)", "note": "[La with 1 Cl] + SiCl₄ → [La with 2 Cl] + SiFCl₃.", "r²SCAN+rVV10": -0.68, "HSE06-D3(BJ)": -0.72, "rev-vdW-DF2": -0.56, "ωB97M-V": -0.69}, {"member": "MgF₂(110)", "note": "No reliable value was found."}, {"member": "NiF₂(110)", "note": "No reliable value was found."}, {"member": "ScF₃(100) at its fivefold site", "note": "[Sc with 1 Cl] + SiCl₄ → [Sc with 2 Cl] + SiFCl₃. Its own record lists a doubt.", "r²SCAN+rVV10": -0.48, "HSE06-D3(BJ)": -0.34, "rev-vdW-DF2": -0.25, "RPBE": 0.16, "ωB97M-V": -0.46}, {"member": "ScF₃(100) at its sixfold site", "note": "[Sc with 1 Cl] + SiCl₄ → [Sc with 2 Cl] + SiFCl₃. Its own record lists a doubt.", "r²SCAN+rVV10": -0.51, "HSE06-D3(BJ)": -0.36, "RPBE": 0.15, "ωB97M-V": -0.49}, {"member": "SnF₄(001)", "note": "[Sn with 1 Cl] + SiCl₄ → [Sn with 2 Cl] + SiFCl₃. With 2 Cl, 1 Cl lies under the surface, and no way there was calculated. So that state's energy isn't that of binding on top. By a learned potential, the surface with 2 Cl on its Sn atom and 2 F fewer is metastable by about 0.6 eV.", "r²SCAN+rVV10": -0.05, "HSE06-D3(BJ)": -0.18, "rev-vdW-DF2": -0.16, "RPBE": -0.06, "ωB97M-V": -0.13}, {"member": "YF₃(010)", "note": "[Y with 1 Cl] + SiCl₄ → [Y with 2 Cl] + SiFCl₃. With 2 Cl, a ligand is mainly bonded to a neighbouring Y atom.", "r²SCAN+rVV10": -0.43, "HSE06-D3(BJ)": -0.43, "RPBE": -0.13, "ωB97M-V": -0.45}, {"member": "YF₃(010) with one added YF₃ unit", "note": "[Y with 1 Cl] + SiCl₄ → [Y with 2 Cl] + SiFCl₃.", "r²SCAN+rVV10": -0.21, "HSE06-D3(BJ)": -0.23, "RPBE": 0.06, "ωB97M-V": -0.21}, {"member": "ZnF₂(101)", "note": "[Zn with 1 Cl] + SiCl₄ → [Zn with 2 Cl] + SiFCl₃.", "r²SCAN+rVV10": -0.81, "rev-vdW-DF2": -0.77, "RPBE": -0.59, "ωB97M-V": -0.81}, {"member": "ZnF₂(110)", "note": "[Zn with 1 Cl] + SiCl₄ → [Zn with 2 Cl] + SiFCl₃.", "r²SCAN+rVV10": -0.85, "rev-vdW-DF2": -0.74, "RPBE": -0.43, "ωB97M-V": -0.79}, {"member": "ZnF₂(110) with one added ZnF₂ unit", "note": "[Zn with 1 Cl] + SiCl₄ → [Zn with 2 Cl] + SiFCl₃.", "r²SCAN+rVV10": -0.86, "HSE06-D3(BJ)": -0.88, "RPBE": -0.68, "ωB97M-V": -0.86}, {"member": "amorphous AlF₃", "note": "[Al with 1 Cl] + SiCl₄ → [Al with 2 Cl] + SiFCl₃. Its own record lists a doubt.", "r²SCAN+rVV10": -0.06, "HSE06-D3(BJ)": -0.11, "rev-vdW-DF2": -0.04, "RPBE": 0.03, "ωB97M-V": -0.08}, {"member": "amorphous AlOF", "note": "[Al with 1 Cl] + SiCl₄ → [Al with 2 Cl] + SiFCl₃. It starts from a rebuilt surface, 0.21 eV below the prepared one in r²SCAN+rVV10, in which the Al atom has 4 F and 2 O as neighbours. An O and an F have also traded sites about 5 Å from that atom, which gives 0.05 eV of that gain. With 1 Cl, 1 of the surface's own O has changed site. That state's energy includes this, on which the methods can differ much. With 2 Cl, a ligand is mainly bonded to a neighbouring Al atom. Its own record lists a doubt.", "r²SCAN+rVV10": -0.17, "HSE06-D3(BJ)": -0.23, "RPBE": 0.1}, {"member": "amorphous Al₂O₃ with 7.2 F per nm²", "note": "[Al with 1 Cl] + SiCl₄ → [Al with 2 Cl] + SiFCl₃. The whole face can rebuild to a lower form. Its own record lists a doubt.", "HSE06-D3(BJ)": -0.21, "rev-vdW-DF2": -0.16, "ωB97M-V": -0.16}, {"member": "amorphous GaF₃", "note": "[Ga with 1 Cl] + SiCl₄ → [Ga with 2 Cl] + SiFCl₃. Its own record lists a doubt.", "r²SCAN+rVV10": -0.66, "HSE06-D3(BJ)": -0.64, "rev-vdW-DF2": -0.6, "RPBE": -0.38, "ωB97M-V": -0.63}, {"member": "amorphous HfF₄", "note": "[Hf with 1 Cl] + SiCl₄ → [Hf with 2 Cl] + SiFCl₃. Its own record lists a doubt.", "RPBE": -0.05, "ωB97M-V": -0.3}, {"member": "amorphous HfOF₂", "note": "[Hf with 1 Cl] + SiCl₄ → [Hf with 2 Cl] + SiFCl₃. It starts from a rebuilt surface, 0.24 eV below the prepared one in r²SCAN+rVV10, in which the Hf atom has moved 2.1 Å and has 6 F and 1 O as neighbours. With 2 Cl, 1 of the surface's own F has gone to a new site, and that state's energy includes this, on which the methods can differ much. Its own record lists a doubt.", "r²SCAN+rVV10": -0.17, "ωB97M-V": -0.16}, {"member": "amorphous HfO₂ with 6.7 F per nm²", "note": "[Hf with 1 Cl] + SiCl₄ → [Hf with 2 Cl] + SiFCl₃. It starts from a rebuilt surface, 0.21 eV below the prepared one in r²SCAN+rVV10, in which the Hf atom has 5 F and 1 O as neighbours. An O and an F beside that atom have traded sites. The whole face can rebuild to a lower form. Its own record lists a doubt.", "HSE06-D3(BJ)": -0.34, "rev-vdW-DF2": -0.25, "ωB97M-V": -0.28}, {"member": "amorphous ZrF₄", "note": "[Zr with 1 Cl] + SiCl₄ → [Zr with 2 Cl] + SiFCl₃. By a learned potential, the surface with 2 Cl on its Zr atom and 2 F fewer is metastable by about 0.2 eV. Its own record lists a doubt.", "r²SCAN+rVV10": 0.08, "HSE06-D3(BJ)": 0.0, "rev-vdW-DF2": 0.09, "ωB97M-V": 0.1}, {"member": "fluorinated MgO(111), with 13.1 F per nm²", "note": "[Mg with 1 Cl] + SiCl₄ → [Mg with 2 Cl] + SiFCl₃. Its own record lists a doubt.", "r²SCAN+rVV10": 0.33, "HSE06-D3(BJ)": 0.21, "rev-vdW-DF2": 0.41, "RPBE": 0.6, "ωB97M-V": 0.28}, {"member": "fluorinated anatase TiO₂(101), with 10.3 F per nm²", "note": "[Ti with 1 Cl] + SiCl₄ → [Ti with 2 Cl] + SiFCl₃. By a learned potential, the surface with 2 Cl on its Ti atom and 2 F fewer is metastable by about 0.2 eV.", "r²SCAN+rVV10": -0.16, "HSE06-D3(BJ)": -0.23, "RPBE": 0.11, "ωB97M-V": -0.16}, {"member": "fluorinated bixbyite In₂O₃(111), with 3.4 F per nm²", "note": "[In with 1 Cl] + SiCl₄ → [In with 2 Cl] + SiFCl₃. By a learned potential, the surface with 2 Cl on its In atom and 2 F fewer is metastable by about 0.5 eV.", "r²SCAN+rVV10": -0.86, "HSE06-D3(BJ)": -0.95, "rev-vdW-DF2": -0.78, "RPBE": -0.58, "ωB97M-V": -0.88}, {"member": "fluorinated bixbyite Y₂O₃(111), with 3.1 F per nm²", "note": "[Y with 1 Cl] + SiCl₄ → [Y with 2 Cl] + SiFCl₃. By a learned potential, the surface with 2 Cl on its Y atom and 2 F fewer is metastable by about 0.8 eV.", "r²SCAN+rVV10": -0.48, "HSE06-D3(BJ)": -0.55, "rev-vdW-DF2": -0.38, "ωB97M-V": -0.48}, {"member": "fluorinated monoclinic HfO₂(-111), with 18.3 F per nm²", "note": "[Hf with 1 Cl] + SiCl₄ → [Hf with 2 Cl] + SiFCl₃. It starts from a rebuilt surface, 1.19 eV below the prepared one in r²SCAN+rVV10, in which the Hf atom has already come out onto the surface, 6.3 Å from its site, and has 6 F as neighbours. An O and an F have also traded sites 8 Å from that atom, which gives 0.2 eV of that gain. The whole face can rebuild to a lower form. Its own record lists a doubt.", "HSE06-D3(BJ)": -0.28}, {"member": "fluorinated monoclinic ZrO₂(-111), with 18.0 F per nm²", "note": "[Zr with 1 Cl] + SiCl₄ → [Zr with 2 Cl] + SiFCl₃. It starts from a rebuilt surface, 0.85 eV below the prepared one in r²SCAN+rVV10, in which the Zr atom has already come out onto the surface, 6.4 Å from its site, and has 6 F as neighbours. An O and an F have also traded sites 8 Å from that atom, which gives 0.2 eV of that gain. The whole face can rebuild to a lower form. Its own record lists a doubt.", "HSE06-D3(BJ)": -0.28, "rev-vdW-DF2": -0.21, "RPBE": -0.11}, {"member": "fluorinated rutile SnO₂(110), with 9.3 F per nm²", "note": "[Sn with 1 Cl] + SiCl₄ → [Sn with 2 Cl] + SiFCl₃. With 2 Cl, 1 of the surface's own O has changed site. That state's energy includes this, on which the methods can differ much. With 2 Cl, the Sn atom has moved 2.6 Å from its site, and is already partly removed. By a learned potential, the surface with 2 Cl on its Sn atom and 2 F fewer is metastable by about 2.5 eV. Its own record lists a doubt.", "r²SCAN+rVV10": 1.85, "HSE06-D3(BJ)": 1.78, "rev-vdW-DF2": 1.36, "RPBE": 0.7, "ωB97M-V": 1.9}, {"member": "fluorinated wurtzite ZnO(10-10), with 11.9 F per nm²", "note": "[Zn with 1 Cl] + SiCl₄ → [Zn with 2 Cl] + SiFCl₃. The whole face can rebuild to a lower form.", "r²SCAN+rVV10": -0.98, "HSE06-D3(BJ)": -0.99, "rev-vdW-DF2": -0.91, "RPBE": -0.76}, {"member": "fluorinated α-Al₂O₃(0001), with 10.2 F per nm²", "note": "[Al with 1 Cl] + SiCl₄ → [Al with 2 Cl] + SiFCl₃. It starts from a rebuilt surface, 0.97 eV below the prepared one in r²SCAN+rVV10, in which the Al atom has moved 5.5 Å and has 3 F and 3 O as neighbours. By a learned potential, the surface with 2 Cl on its Al atom and 2 F fewer is metastable by about 0.2 eV. Its own record lists a doubt.", "HSE06-D3(BJ)": -0.21, "rev-vdW-DF2": -0.1, "RPBE": 0.04, "ωB97M-V": -0.18}, {"member": "fluorinated α-Al₂O₃(0001), with 15.3 F per nm²", "note": "[Al with 1 Cl] + SiCl₄ → [Al with 2 Cl] + SiFCl₃. Its own record lists a doubt.", "r²SCAN+rVV10": 0.8, "HSE06-D3(BJ)": 0.68, "rev-vdW-DF2": 0.79}, {"member": "fluorinated β-Ga₂O₃(010), with 11.6 F per nm²", "note": "[Ga with 1 Cl] + SiCl₄ → [Ga with 2 Cl] + SiFCl₃. By a learned potential, the surface with 2 Cl on its Ga atom and 2 F fewer is metastable by about 0.3 eV. The whole face can rebuild to a lower form.", "r²SCAN+rVV10": -0.54, "HSE06-D3(BJ)": -0.6, "rev-vdW-DF2": -0.53, "RPBE": -0.37, "ωB97M-V": -0.54}, {"member": "α-AlF₃(01-12) at its fivefold site", "note": "[Al with 1 Cl] + SiCl₄ → [Al with 2 Cl] + SiFCl₃. By a learned potential, the surface with 1 Cl on its Al atom and 1 F fewer is metastable by about 0.7 eV.", "r²SCAN+rVV10": -0.02, "HSE06-D3(BJ)": 0.01, "rev-vdW-DF2": 0.06, "RPBE": 0.28, "ωB97M-V": -0.05}, {"member": "α-AlF₃(01-12) at its sixfold site", "note": "[Al with 1 Cl] + SiCl₄ → [Al with 2 Cl] + SiFCl₃. By a learned potential, the surface with 2 Cl on its Al atom and 2 F fewer is metastable by about 0.6 eV.", "r²SCAN+rVV10": 0.34, "HSE06-D3(BJ)": 0.37, "RPBE": 0.7, "ωB97M-V": 0.33}, {"member": "α-AlF₃(01-12) with one added AlF₃ unit", "note": "[Al with 1 Cl] + SiCl₄ → [Al with 2 Cl] + SiFCl₃. With 2 Cl, the Al atom has moved 3.6 Å from its site. By a learned potential, the surface with 2 Cl on its Al atom and 2 F fewer is metastable by about 0.2 eV.", "r²SCAN+rVV10": -0.08, "HSE06-D3(BJ)": -0.07, "rev-vdW-DF2": -0.08, "RPBE": 0.07, "ωB97M-V": -0.11}, {"member": "α-AlF₃(11-20)", "note": "[Al with 1 Cl] + SiCl₄ → [Al with 2 Cl] + SiFCl₃. By a learned potential, the surface with 2 Cl on its Al atom and 2 F fewer is metastable by about 0.6 eV.", "HSE06-D3(BJ)": 0.28, "RPBE": 0.53}, {"member": "β-PbF₂(111)", "note": "[Pb with 1 Cl] + SiCl₄ → [Pb with 2 Cl] + SiFCl₃. With 1 Cl, 1 of the surface's own F has gone to a new site, and that state's energy includes this, on which the methods can differ much. With 2 Cl, 1 of the surface's own F has gone to a new site, and that state's energy includes this, on which the methods can differ much. With a first anionic ligand this site rebuilds locally, which in three cases gained only 0.1 to 0.2 eV in r²SCAN+rVV10. The other methods probably differ mostly over that, and not over the exchange. The vacancy rebuilds likewise. The whole face can rebuild to a lower form. Its own record lists a doubt.", "r²SCAN+rVV10": -0.83, "HSE06-D3(BJ)": -0.92, "rev-vdW-DF2": -0.78, "RPBE": -0.72, "ωB97M-V": -0.83}, {"member": "β-ZrF₄(-111)", "note": "[Zr with 1 Cl] + SiCl₄ → [Zr with 2 Cl] + SiFCl₃.", "r²SCAN+rVV10": -0.05, "HSE06-D3(BJ)": -0.08, "rev-vdW-DF2": 0.04, "ωB97M-V": 0.0}, {"member": "β-ZrF₄(100)", "note": "[Zr with 1 Cl] + SiCl₄ → [Zr with 2 Cl] + SiFCl₃.", "r²SCAN+rVV10": -0.2, "HSE06-D3(BJ)": -0.18, "rev-vdW-DF2": -0.1, "RPBE": 0.15, "ωB97M-V": -0.2}, {"member": "β-ZrF₄(100) with one added ZrF₄ unit", "note": "[Zr with 1 Cl] + SiCl₄ → [Zr with 2 Cl] + SiFCl₃. It starts from a rebuilt surface, 0.06 eV below the prepared one in r²SCAN+rVV10, in which the Zr atom has 6 F as neighbours. HSE06-D3(BJ), rev-vdW-DF2 and above all RPBE put the prepared surface below the rebuilt one, which shifts their values wherever only one side is rebuilt.", "r²SCAN+rVV10": -0.18, "RPBE": -0.7}]}, {"quantity": "the energy for the atom to leave with its ligands, in eV", "methods_and_checks": ["A model of a step in thermal atomic layer etching. Materials and reagents are varied systematically, so this pair needn't be a known or workable etch. Each value is the energy of its equation's right side less the left, so a large positive one is a very unfavourable step. What isn't in square brackets is a gas. Each gas is the one written molecule, though some would condense or form dimers, as those of Al and Ga do strongly. Plane-wave PAW DFT, with no zero-point terms. Learned potentials proposed the structures, r²SCAN+rVV10 converged them, and any other method is a single point on those. RPBE has no dispersion term, so can put a state that dispersion binds, as it does a large adsorbed molecule, far too high. This sort missed our check against the temperatures at which chlorosilanes and TiCl₄ begin to etch fluoride powders, which tests only an order. Over 17 cases, the energy of an atom's whole removal from one flat face in r²SCAN+rVV10 put 28 of 38 like pairs (74%) in the measured order, where the mark was 75% and chance gives 50%. Those cases rest on seven slabs, and no other ligand or sort of surface was tested. With two or more ligands on the atom, one search alone can miss a far lower form. "], "members": [{"member": "BaF₂(111)", "note": "[Ba with 2 Cl] → [vacancy] + BaCl₂.", "r²SCAN+rVV10": 5.98, "HSE06-D3(BJ)": 6.05, "rev-vdW-DF2": 5.54, "RPBE": 4.11, "ωB97M-V": 6.2}, {"member": "CaF₂(111)", "note": "[Ca with 2 Cl] → [vacancy] + CaCl₂.", "r²SCAN+rVV10": 6.39, "HSE06-D3(BJ)": 6.43, "rev-vdW-DF2": 5.8, "RPBE": 4.31, "ωB97M-V": 6.44}, {"member": "CdF₂(111)", "note": "[Cd with 2 Cl] → [vacancy] + CdCl₂.", "r²SCAN+rVV10": 4.61, "HSE06-D3(BJ)": 4.15, "rev-vdW-DF2": 3.65, "RPBE": 1.89, "ωB97M-V": 4.47}, {"member": "CoF₂(110)", "note": "[Co with 2 Cl] → [vacancy] + CoCl₂. In r²SCAN+rVV10 the vacancy can heal by 0.5 eV. HSE06-D3(BJ), RPBE and rev-vdW-DF2 are less sure here. Its own record lists a doubt.", "r²SCAN+rVV10": 4.2, "HSE06-D3(BJ)": 3.88, "rev-vdW-DF2": 3.13, "RPBE": 1.27}, {"member": "CrF₃(01-12) at its fivefold site", "note": "[Cr with 2 Cl] → [vacancy] + CrFCl₂. By a learned potential, the surface with 2 Cl on its Cr atom and 2 F fewer is metastable by about 0.4 eV. In r²SCAN+rVV10 the vacancy can heal by 1.5 eV. HSE06-D3(BJ) and rev-vdW-DF2 are less sure here. Its own record lists a doubt. ", "r²SCAN+rVV10": 6.01, "HSE06-D3(BJ)": 5.42, "rev-vdW-DF2": 4.62, "RPBE": 2.41}, {"member": "FeF₃(01-12) at its fivefold site", "note": "[Fe with 2 Cl] → [vacancy] + FeFCl₂. By a learned potential, the surface with 2 Cl on its Fe atom and 2 F fewer is metastable by about 0.7 eV. In r²SCAN+rVV10 the vacancy can heal by 0.5 eV. HSE06-D3(BJ) is less sure here.", "r²SCAN+rVV10": 4.21, "HSE06-D3(BJ)": 3.4, "rev-vdW-DF2": 3.05, "RPBE": 1.05, "ωB97M-V": 4.27}, {"member": "GaF₃(01-12) at its fivefold site", "note": "[Ga with 2 Cl] → [vacancy] + GaFCl₂. By a learned potential, the surface with 2 Cl on its Ga atom and 2 F fewer is metastable by about 0.7 eV. In r²SCAN+rVV10 the vacancy can heal by 1.1 eV.", "r²SCAN+rVV10": 3.77, "HSE06-D3(BJ)": 3.25, "rev-vdW-DF2": 2.83, "RPBE": 0.88, "ωB97M-V": 3.57}, {"member": "GaF₃(01-12) at its sixfold site", "note": "[Ga with 2 Cl] → [vacancy] + GaFCl₂. By a learned potential, the surface with 2 Cl on its Ga atom and 2 F fewer is metastable by about 0.5 eV. In r²SCAN+rVV10 the vacancy can heal by 1.0 eV.", "r²SCAN+rVV10": 3.91, "HSE06-D3(BJ)": 3.37, "rev-vdW-DF2": 2.95, "RPBE": 0.92, "ωB97M-V": 3.64}, {"member": "GaF₃(01-12) with one added GaF₃ unit", "note": "[Ga with 2 Cl] → [vacancy] + GaFCl₂.", "r²SCAN+rVV10": 2.65, "HSE06-D3(BJ)": 2.24, "rev-vdW-DF2": 1.94, "RPBE": 0.59, "ωB97M-V": 2.5}, {"member": "HfF₄(-111)", "note": "[Hf with 2 Cl] → [vacancy] + HfF₂Cl₂. This slab ends otherwise than ZrF₄'s of the same face, with two terminal F on the site for one, so their difference isn't the element's.", "r²SCAN+rVV10": 2.89, "HSE06-D3(BJ)": 2.8, "rev-vdW-DF2": 2.3, "ωB97M-V": 2.9}, {"member": "HfF₄(100)", "note": "[Hf with 2 Cl] → [vacancy] + HfF₂Cl₂.", "r²SCAN+rVV10": 3.41, "HSE06-D3(BJ)": 3.06, "rev-vdW-DF2": 2.46, "ωB97M-V": 3.52}, {"member": "HfF₄(100) with one added HfF₄ unit", "note": "[Hf with 2 Cl] → [vacancy] + HfF₂Cl₂. It starts from a rebuilt surface, 0.09 eV below the prepared one in r²SCAN+rVV10, in which the Hf atom has 6 F as neighbours. HSE06-D3(BJ), rev-vdW-DF2 and above all RPBE put the prepared surface below the rebuilt one, which shifts their values wherever only one side is rebuilt. With 2 Cl, 1 of the surface's own F has gone to a new site, and that state's energy includes this, on which the methods can differ much.", "r²SCAN+rVV10": 1.96, "HSE06-D3(BJ)": 1.47, "rev-vdW-DF2": 1.15, "RPBE": -0.9, "ωB97M-V": 2.05}, {"member": "InF₃(01-12)", "note": "[In with 2 Cl] → [vacancy] + InFCl₂. By a learned potential, the surface with 2 Cl on its In atom and 2 F fewer is metastable by about 0.3 eV.", "r²SCAN+rVV10": 3.89, "HSE06-D3(BJ)": 3.52, "rev-vdW-DF2": 3.02, "RPBE": 1.37, "ωB97M-V": 3.7}, {"member": "LaF₃(0001)", "note": "[La with 2 Cl] → [vacancy] + LaFCl₂.", "r²SCAN+rVV10": 6.64, "HSE06-D3(BJ)": 6.38, "rev-vdW-DF2": 5.69, "RPBE": 3.03, "ωB97M-V": 6.93}, {"member": "MgF₂(110)", "note": "[Mg with 2 Cl] → [vacancy] + MgCl₂. By a learned potential, the surface with 2 Cl on its Mg atom and 2 F fewer is metastable by about 0.5 eV. In r²SCAN+rVV10 the vacancy can heal by 1.0 eV.", "r²SCAN+rVV10": 4.67, "HSE06-D3(BJ)": 4.56, "rev-vdW-DF2": 3.9, "RPBE": 2.41, "ωB97M-V": 4.49}, {"member": "NiF₂(110)", "note": "No reliable value was found."}, {"member": "ScF₃(100) at its fivefold site", "note": "[Sc with 2 Cl] → [vacancy] + ScFCl₂. In r²SCAN+rVV10 the vacancy can heal by 0.5 eV. Its own record lists a doubt.", "r²SCAN+rVV10": 5.17, "HSE06-D3(BJ)": 5.52, "rev-vdW-DF2": 4.75, "RPBE": 3.94, "ωB97M-V": 5.29}, {"member": "ScF₃(100) at its sixfold site", "note": "[Sc with 2 Cl] → [vacancy] + ScFCl₂. Its own record lists a doubt.", "r²SCAN+rVV10": 4.73, "HSE06-D3(BJ)": 5.09, "rev-vdW-DF2": 4.34, "RPBE": 3.57, "ωB97M-V": 4.82}, {"member": "SnF₄(001)", "note": "[Sn with 2 Cl] → [vacancy] + SnF₂Cl₂. With 2 Cl, 1 Cl lies under the surface, and no way there was calculated. So that state's energy isn't that of binding on top. By a learned potential, the surface with 2 Cl on its Sn atom and 2 F fewer is metastable by about 0.6 eV.", "r²SCAN+rVV10": 3.57, "HSE06-D3(BJ)": 3.25, "rev-vdW-DF2": 2.49, "RPBE": 0.52, "ωB97M-V": 3.42}, {"member": "YF₃(010)", "note": "[Y with 2 Cl] → [vacancy] + YFCl₂. With 2 Cl, a ligand is mainly bonded to a neighbouring Y atom.", "r²SCAN+rVV10": 6.38, "HSE06-D3(BJ)": 5.9, "rev-vdW-DF2": 5.45, "RPBE": 3.02, "ωB97M-V": 6.54}, {"member": "YF₃(010) with one added YF₃ unit", "note": "[Y with 2 Cl] → [vacancy] + YFCl₂.", "r²SCAN+rVV10": 3.17, "HSE06-D3(BJ)": 3.08, "rev-vdW-DF2": 2.7, "RPBE": 1.38, "ωB97M-V": 3.12}, {"member": "ZnF₂(101)", "note": "[Zn with 2 Cl] → [vacancy] + ZnCl₂.", "r²SCAN+rVV10": 3.08, "HSE06-D3(BJ)": 2.91, "rev-vdW-DF2": 2.46, "RPBE": 1.2, "ωB97M-V": 2.93}, {"member": "ZnF₂(110)", "note": "[Zn with 2 Cl] → [vacancy] + ZnCl₂. In r²SCAN+rVV10 the vacancy can heal by 0.7 eV.", "r²SCAN+rVV10": 3.27, "HSE06-D3(BJ)": 2.82, "rev-vdW-DF2": 2.43, "RPBE": 0.66, "ωB97M-V": 3.06}, {"member": "ZnF₂(110) with one added ZnF₂ unit", "note": "[Zn with 2 Cl] → [vacancy] + ZnCl₂.", "r²SCAN+rVV10": 1.98, "HSE06-D3(BJ)": 1.68, "rev-vdW-DF2": 1.35, "RPBE": 0.06, "ωB97M-V": 1.82}, {"member": "amorphous AlF₃", "note": "[Al with 2 Cl] → [vacancy] + AlFCl₂. Its own record lists a doubt.", "r²SCAN+rVV10": 4.01, "HSE06-D3(BJ)": 3.68, "rev-vdW-DF2": 3.4, "RPBE": 2.01, "ωB97M-V": 3.89}, {"member": "amorphous AlOF", "note": "[Al with 2 Cl] → [vacancy] + AlFCl₂. It starts from a rebuilt surface, 0.21 eV below the prepared one in r²SCAN+rVV10, in which the Al atom has 4 F and 2 O as neighbours. An O and an F have also traded sites about 5 Å from that atom, which gives 0.05 eV of that gain. With 2 Cl, a ligand is mainly bonded to a neighbouring Al atom. Around the vacancy, 1 of the surface's own O has changed site. That state's energy includes this, on which the methods can differ much. In r²SCAN+rVV10 the vacancy can heal by 0.8 eV. Its own record lists a doubt.", "r²SCAN+rVV10": 5.34, "HSE06-D3(BJ)": 5.17, "rev-vdW-DF2": 4.4, "RPBE": 2.24, "ωB97M-V": 5.3}, {"member": "amorphous Al₂O₃ with 7.2 F per nm²", "note": "[Al with 2 Cl] → [vacancy] + AlFCl₂. The whole face can rebuild to a lower form. Its own record lists a doubt.", "r²SCAN+rVV10": 3.12, "HSE06-D3(BJ)": 3.18, "rev-vdW-DF2": 2.67, "RPBE": 1.62, "ωB97M-V": 3.02}, {"member": "amorphous GaF₃", "note": "[Ga with 2 Cl] → [vacancy] + GaFCl₂. In r²SCAN+rVV10 the vacancy can heal by 0.1 eV. Its own record lists a doubt.", "r²SCAN+rVV10": 2.78, "HSE06-D3(BJ)": 2.52, "rev-vdW-DF2": 2.19, "RPBE": 1.17, "ωB97M-V": 2.67}, {"member": "amorphous HfF₄", "note": "[Hf with 2 Cl] → [vacancy] + HfF₂Cl₂. Its own record lists a doubt.", "r²SCAN+rVV10": 2.93, "HSE06-D3(BJ)": 2.73, "rev-vdW-DF2": 2.17, "RPBE": 0.4, "ωB97M-V": 3.02}, {"member": "amorphous HfOF₂", "note": "[Hf with 2 Cl] → [vacancy] + HfF₂Cl₂. It starts from a rebuilt surface, 0.24 eV below the prepared one in r²SCAN+rVV10, in which the Hf atom has moved 2.1 Å and has 6 F and 1 O as neighbours. With 2 Cl, 1 of the surface's own F has gone to a new site, and that state's energy includes this, on which the methods can differ much. Its own record lists a doubt.", "r²SCAN+rVV10": 2.94, "HSE06-D3(BJ)": 2.6, "rev-vdW-DF2": 2.15, "RPBE": 0.21, "ωB97M-V": 3.05}, {"member": "amorphous HfO₂ with 6.7 F per nm²", "note": "[Hf with 2 Cl] → [vacancy] + HfF₂Cl₂. It starts from a rebuilt surface, 0.21 eV below the prepared one in r²SCAN+rVV10, in which the Hf atom has 5 F and 1 O as neighbours. An O and an F beside that atom have traded sites. Around the vacancy, 1 of the surface's own O has changed site. That state's energy includes this, on which the methods can differ much. The whole face can rebuild to a lower form. Its own record lists a doubt.", "r²SCAN+rVV10": 4.44, "HSE06-D3(BJ)": 4.39, "rev-vdW-DF2": 3.64, "RPBE": 1.86, "ωB97M-V": 4.6}, {"member": "amorphous ZrF₄", "note": "[Zr with 2 Cl] → [vacancy] + ZrF₂Cl₂. By a learned potential, the surface with 2 Cl on its Zr atom and 2 F fewer is metastable by about 0.2 eV. Its own record lists a doubt.", "r²SCAN+rVV10": 2.49, "HSE06-D3(BJ)": 2.4, "rev-vdW-DF2": 2.0, "ωB97M-V": 2.5}, {"member": "fluorinated MgO(111), with 13.1 F per nm²", "note": "[Mg with 2 Cl] → [vacancy] + MgCl₂. Its own record lists a doubt.", "r²SCAN+rVV10": 5.15, "HSE06-D3(BJ)": 5.45, "rev-vdW-DF2": 4.37, "RPBE": 2.77, "ωB97M-V": 5.08}, {"member": "fluorinated anatase TiO₂(101), with 10.3 F per nm²", "note": "[Ti with 2 Cl] → [vacancy] + TiF₂Cl₂. Around the vacancy, 1 of the surface's own O has changed site. That state's energy includes this, on which the methods can differ much. By a learned potential, the surface with 2 Cl on its Ti atom and 2 F fewer is metastable by about 0.2 eV.", "r²SCAN+rVV10": 3.37, "HSE06-D3(BJ)": 3.59, "rev-vdW-DF2": 2.73, "RPBE": 0.75, "ωB97M-V": 3.39}, {"member": "fluorinated bixbyite In₂O₃(111), with 3.4 F per nm²", "note": "[In with 2 Cl] → [vacancy] + InFCl₂. By a learned potential, the surface with 2 Cl on its In atom and 2 F fewer is metastable by about 0.5 eV.", "r²SCAN+rVV10": 6.09, "HSE06-D3(BJ)": 5.84, "rev-vdW-DF2": 5.0, "RPBE": 3.02, "ωB97M-V": 6.16}, {"member": "fluorinated bixbyite Y₂O₃(111), with 3.1 F per nm²", "note": "[Y with 2 Cl] → [vacancy] + YFCl₂. By a learned potential, the surface with 2 Cl on its Y atom and 2 F fewer is metastable by about 0.8 eV.", "r²SCAN+rVV10": 8.55, "HSE06-D3(BJ)": 8.52, "rev-vdW-DF2": 7.7, "RPBE": 5.56, "ωB97M-V": 8.86}, {"member": "fluorinated monoclinic HfO₂(-111), with 18.3 F per nm²", "note": "[Hf with 2 Cl] → [vacancy] + HfF₂Cl₂. It starts from a rebuilt surface, 1.19 eV below the prepared one in r²SCAN+rVV10, in which the Hf atom has already come out onto the surface, 6.3 Å from its site, and has 6 F as neighbours. An O and an F have also traded sites 8 Å from that atom, which gives 0.2 eV of that gain. The whole face can rebuild to a lower form. Its own record lists a doubt.", "r²SCAN+rVV10": 2.68, "HSE06-D3(BJ)": 2.55, "rev-vdW-DF2": 2.1, "ωB97M-V": 2.8}, {"member": "fluorinated monoclinic ZrO₂(-111), with 18.0 F per nm²", "note": "[Zr with 2 Cl] → [vacancy] + ZrF₂Cl₂. It starts from a rebuilt surface, 0.85 eV below the prepared one in r²SCAN+rVV10, in which the Zr atom has already come out onto the surface, 6.4 Å from its site, and has 6 F as neighbours. An O and an F have also traded sites 8 Å from that atom, which gives 0.2 eV of that gain. The whole face can rebuild to a lower form. Its own record lists a doubt.", "r²SCAN+rVV10": 2.57, "HSE06-D3(BJ)": 2.45, "rev-vdW-DF2": 2.02, "RPBE": 0.68, "ωB97M-V": 2.65}, {"member": "fluorinated rutile SnO₂(110), with 9.3 F per nm²", "note": "[Sn with 2 Cl] → [vacancy] + SnF₂Cl₂. With 2 Cl, 1 of the surface's own O has changed site. That state's energy includes this, on which the methods can differ much. With 2 Cl, the Sn atom has moved 2.6 Å from its site, and is already partly removed. By a learned potential, the surface with 2 Cl on its Sn atom and 2 F fewer is metastable by about 2.5 eV. Its own record lists a doubt.", "r²SCAN+rVV10": 2.99, "HSE06-D3(BJ)": 2.94, "rev-vdW-DF2": 2.31, "RPBE": 0.84, "ωB97M-V": 3.02}, {"member": "fluorinated wurtzite ZnO(10-10), with 11.9 F per nm²", "note": "[Zn with 2 Cl] → [vacancy] + ZnCl₂. Around the vacancy, 1 of the surface's own O has changed site. That state's energy includes this, on which the methods can differ much. The whole face can rebuild to a lower form.", "r²SCAN+rVV10": 2.46, "HSE06-D3(BJ)": 2.39, "rev-vdW-DF2": 1.98, "RPBE": 0.86, "ωB97M-V": 2.34}, {"member": "fluorinated α-Al₂O₃(0001), with 10.2 F per nm²", "note": "[Al with 2 Cl] → [vacancy] + AlFCl₂. It starts from a rebuilt surface, 0.97 eV below the prepared one in r²SCAN+rVV10, in which the Al atom has moved 5.5 Å and has 3 F and 3 O as neighbours. By a learned potential, the surface with 2 Cl on its Al atom and 2 F fewer is metastable by about 0.2 eV. Its own record lists a doubt.", "r²SCAN+rVV10": 4.26, "HSE06-D3(BJ)": 4.32, "rev-vdW-DF2": 3.8, "RPBE": 2.6, "ωB97M-V": 4.18}, {"member": "fluorinated α-Al₂O₃(0001), with 15.3 F per nm²", "note": "[Al with 2 Cl] → [vacancy] + AlFCl₂. Its own record lists a doubt.", "r²SCAN+rVV10": 2.8, "HSE06-D3(BJ)": 2.85, "rev-vdW-DF2": 2.11, "RPBE": 0.06, "ωB97M-V": 2.78}, {"member": "fluorinated β-Ga₂O₃(010), with 11.6 F per nm²", "note": "[Ga with 2 Cl] → [vacancy] + GaFCl₂. By a learned potential, the surface with 2 Cl on its Ga atom and 2 F fewer is metastable by about 0.3 eV. In r²SCAN+rVV10 the vacancy can heal by 1.2 eV. The whole face can rebuild to a lower form.", "r²SCAN+rVV10": 4.56, "HSE06-D3(BJ)": 4.13, "rev-vdW-DF2": 3.65, "RPBE": 1.58, "ωB97M-V": 4.49}, {"member": "α-AlF₃(01-12) at its fivefold site", "note": "[Al with 2 Cl] → [vacancy] + AlFCl₂. By a learned potential, the surface with 2 Cl on its Al atom and 2 F fewer is metastable by about 0.3 eV. In r²SCAN+rVV10 the vacancy can heal by 0.7 eV.", "r²SCAN+rVV10": 4.61, "HSE06-D3(BJ)": 4.2, "rev-vdW-DF2": 3.73, "RPBE": 1.74, "ωB97M-V": 4.46}, {"member": "α-AlF₃(01-12) at its sixfold site", "note": "[Al with 2 Cl] → [vacancy] + AlFCl₂. By a learned potential, the surface with 2 Cl on its Al atom and 2 F fewer is metastable by about 0.6 eV. In r²SCAN+rVV10 the vacancy can heal by 0.8 eV.", "r²SCAN+rVV10": 4.96, "HSE06-D3(BJ)": 4.55, "rev-vdW-DF2": 4.07, "RPBE": 2.14, "ωB97M-V": 4.79}, {"member": "α-AlF₃(01-12) with one added AlF₃ unit", "note": "[Al with 2 Cl] → [vacancy] + AlFCl₂. With 2 Cl, the Al atom has moved 3.6 Å from its site. By a learned potential, the surface with 2 Cl on its Al atom and 2 F fewer is metastable by about 0.2 eV.", "r²SCAN+rVV10": 3.17, "HSE06-D3(BJ)": 2.91, "rev-vdW-DF2": 2.61, "RPBE": 1.39, "ωB97M-V": 3.05}, {"member": "α-AlF₃(11-20)", "note": "[Al with 2 Cl] → [vacancy] + AlFCl₂. By a learned potential, the surface with 2 Cl on its Al atom and 2 F fewer is metastable by about 0.6 eV. In r²SCAN+rVV10 the vacancy can heal by 0.9 eV.", "r²SCAN+rVV10": 3.66, "HSE06-D3(BJ)": 3.32, "rev-vdW-DF2": 2.95, "ωB97M-V": 3.49}, {"member": "β-PbF₂(111)", "note": "[Pb with 2 Cl] → [vacancy] + PbCl₂. With 2 Cl, 1 of the surface's own F has gone to a new site, and that state's energy includes this, on which the methods can differ much. With a first anionic ligand this site rebuilds locally, which in three cases gained only 0.1 to 0.2 eV in r²SCAN+rVV10. The other methods probably differ mostly over that, and not over the exchange. The vacancy rebuilds likewise. The whole face can rebuild to a lower form. Its own record lists a doubt.", "r²SCAN+rVV10": 2.75, "HSE06-D3(BJ)": 2.93, "rev-vdW-DF2": 2.74, "RPBE": 1.67, "ωB97M-V": 2.78}, {"member": "β-ZrF₄(-111)", "note": "[Zr with 2 Cl] → [vacancy] + ZrF₂Cl₂.", "r²SCAN+rVV10": 2.37, "HSE06-D3(BJ)": 2.16, "rev-vdW-DF2": 1.67, "RPBE": -0.09, "ωB97M-V": 2.36}, {"member": "β-ZrF₄(100)", "note": "[Zr with 2 Cl] → [vacancy] + ZrF₂Cl₂.", "r²SCAN+rVV10": 3.25, "HSE06-D3(BJ)": 2.96, "rev-vdW-DF2": 2.37, "RPBE": 0.13, "ωB97M-V": 3.34}, {"member": "β-ZrF₄(100) with one added ZrF₄ unit", "note": "[Zr with 2 Cl] → [vacancy] + ZrF₂Cl₂. It starts from a rebuilt surface, 0.06 eV below the prepared one in r²SCAN+rVV10, in which the Zr atom has 6 F as neighbours. HSE06-D3(BJ), rev-vdW-DF2 and above all RPBE put the prepared surface below the rebuilt one, which shifts their values wherever only one side is rebuilt.", "r²SCAN+rVV10": 1.87, "HSE06-D3(BJ)": 1.53, "rev-vdW-DF2": 1.2, "RPBE": -0.48, "ωB97M-V": 1.89}]}, {"quantity": "the energy of the whole removal from this site, in eV", "methods_and_checks": ["A model of a step in thermal atomic layer etching. Materials and reagents are varied systematically, so this pair needn't be a known or workable etch. Each value is the energy of its equation's right side less the left, so a large positive one is a very unfavourable step. What isn't in square brackets is a gas. Each gas is the one written molecule, though some would condense or form dimers, as those of Al and Ga do strongly. Plane-wave PAW DFT, with no zero-point terms. Learned potentials proposed the structures, r²SCAN+rVV10 converged them, and any other method is a single point on those. RPBE has no dispersion term, so can put a state that dispersion binds, as it does a large adsorbed molecule, far too high. This sort missed our check against the temperatures at which chlorosilanes and TiCl₄ begin to etch fluoride powders, which tests only an order. Over 17 cases, the energy of an atom's whole removal from one flat face in r²SCAN+rVV10 put 28 of 38 like pairs (74%) in the measured order, where the mark was 75% and chance gives 50%. Those cases rest on seven slabs, and no other ligand or sort of surface was tested. With two or more ligands on the atom, one search alone can miss a far lower form. "], "members": [{"member": "BaF₂(111)", "note": "[surface] + 2 HCl → [vacancy] + BaCl₂ + 2 HF.", "r²SCAN+rVV10": 5.5, "HSE06-D3(BJ)": 5.26, "rev-vdW-DF2": 5.19, "RPBE": 3.95, "ωB97M-V": 5.64}, {"member": "CaF₂(111)", "note": "[surface] + 2 HCl → [vacancy] + CaCl₂ + 2 HF.", "r²SCAN+rVV10": 6.1, "HSE06-D3(BJ)": 5.86, "rev-vdW-DF2": 5.66, "RPBE": 4.42, "ωB97M-V": 6.12}, {"member": "CdF₂(111)", "note": "[surface] + 2 HCl → [vacancy] + CdCl₂ + 2 HF.", "r²SCAN+rVV10": 3.13, "HSE06-D3(BJ)": 2.38, "rev-vdW-DF2": 2.23, "RPBE": 0.9, "ωB97M-V": 2.99}, {"member": "CoF₂(110)", "note": "[surface] + 2 HCl → [vacancy] + CoCl₂ + 2 HF. In r²SCAN+rVV10 the vacancy can heal by 0.5 eV. HSE06-D3(BJ), RPBE and rev-vdW-DF2 are less sure here. Its own record lists a doubt.", "r²SCAN+rVV10": 3.44, "HSE06-D3(BJ)": 3.08, "rev-vdW-DF2": 2.29, "RPBE": 0.98}, {"member": "CrF₃(01-12) at its fivefold site", "note": "[surface] + 2 HCl → [vacancy] + CrFCl₂ + 2 HF. In r²SCAN+rVV10 the vacancy can heal by 1.5 eV. HSE06-D3(BJ) and rev-vdW-DF2 are less sure here. Its own record lists a doubt. ", "r²SCAN+rVV10": 6.01, "HSE06-D3(BJ)": 5.52, "rev-vdW-DF2": 4.57, "RPBE": 2.92}, {"member": "FeF₃(01-12) at its fivefold site", "note": "[surface] + 2 HCl → [vacancy] + FeFCl₂ + 2 HF. In r²SCAN+rVV10 the vacancy can heal by 0.5 eV. HSE06-D3(BJ) is less sure here.", "r²SCAN+rVV10": 4.25, "HSE06-D3(BJ)": 3.69, "rev-vdW-DF2": 3.2, "RPBE": 1.89, "ωB97M-V": 4.35}, {"member": "GaF₃(01-12) at its fivefold site", "note": "[surface] + 2 HCl → [vacancy] + GaFCl₂ + 2 HF. In r²SCAN+rVV10 the vacancy can heal by 1.1 eV.", "r²SCAN+rVV10": 3.96, "HSE06-D3(BJ)": 3.31, "rev-vdW-DF2": 2.96, "RPBE": 1.53, "ωB97M-V": 3.73}, {"member": "GaF₃(01-12) at its sixfold site", "note": "[surface] + 2 HCl → [vacancy] + GaFCl₂ + 2 HF. In r²SCAN+rVV10 the vacancy can heal by 1.0 eV.", "r²SCAN+rVV10": 3.87, "HSE06-D3(BJ)": 3.19, "rev-vdW-DF2": 2.85, "RPBE": 1.3, "ωB97M-V": 3.57}, {"member": "GaF₃(01-12) with one added GaF₃ unit", "note": "[surface] + 2 HCl → [vacancy] + GaFCl₂ + 2 HF.", "r²SCAN+rVV10": 2.2, "HSE06-D3(BJ)": 1.57, "rev-vdW-DF2": 1.39, "ωB97M-V": 1.98}, {"member": "HfF₄(-111)", "note": "[surface] + 2 HCl → [vacancy] + HfF₂Cl₂ + 2 HF. This slab ends otherwise than ZrF₄'s of the same face, with two terminal F on the site for one, so their difference isn't the element's.", "r²SCAN+rVV10": 3.33, "HSE06-D3(BJ)": 3.04, "rev-vdW-DF2": 2.77, "RPBE": 1.59, "ωB97M-V": 3.31}, {"member": "HfF₄(100)", "note": "[surface] + 2 HCl → [vacancy] + HfF₂Cl₂ + 2 HF.", "r²SCAN+rVV10": 4.01, "HSE06-D3(BJ)": 3.48, "rev-vdW-DF2": 3.11, "RPBE": 1.24, "ωB97M-V": 4.05}, {"member": "HfF₄(100) with one added HfF₄ unit", "note": "[surface] + 2 HCl → [vacancy] + HfF₂Cl₂ + 2 HF. It starts from a rebuilt surface, 0.09 eV below the prepared one in r²SCAN+rVV10, in which the Hf atom has 6 F as neighbours. HSE06-D3(BJ), rev-vdW-DF2 and above all RPBE put the prepared surface below the rebuilt one, which shifts their values wherever only one side is rebuilt.", "r²SCAN+rVV10": 2.58, "HSE06-D3(BJ)": 1.85, "rev-vdW-DF2": 1.68, "ωB97M-V": 2.63}, {"member": "InF₃(01-12)", "note": "[surface] + 2 HCl → [vacancy] + InFCl₂ + 2 HF.", "r²SCAN+rVV10": 3.59, "HSE06-D3(BJ)": 2.98, "rev-vdW-DF2": 2.64, "RPBE": 1.34, "ωB97M-V": 3.36}, {"member": "LaF₃(0001)", "note": "[surface] + 2 HCl → [vacancy] + LaFCl₂ + 2 HF.", "r²SCAN+rVV10": 6.36, "HSE06-D3(BJ)": 5.8, "rev-vdW-DF2": 5.51, "RPBE": 3.21, "ωB97M-V": 6.54}, {"member": "MgF₂(110)", "note": "[surface] + 2 HCl → [vacancy] + MgCl₂ + 2 HF. In r²SCAN+rVV10 the vacancy can heal by 1.0 eV.", "r²SCAN+rVV10": 5.79, "HSE06-D3(BJ)": 5.43, "rev-vdW-DF2": 5.15, "RPBE": 4.03, "ωB97M-V": 5.54}, {"member": "NiF₂(110)", "note": "[surface] + 2 HCl → [vacancy] + NiCl₂ + 2 HF. In r²SCAN+rVV10 the vacancy can heal by 0.9 eV. HSE06-D3(BJ) and rev-vdW-DF2 are less sure here.", "r²SCAN+rVV10": 4.35, "HSE06-D3(BJ)": 3.86, "rev-vdW-DF2": 2.84, "RPBE": 1.53, "ωB97M-V": 4.4}, {"member": "ScF₃(100) at its fivefold site", "note": "[surface] + 2 HCl → [vacancy] + ScFCl₂ + 2 HF. In r²SCAN+rVV10 the vacancy can heal by 0.5 eV. Its own record lists a doubt.", "r²SCAN+rVV10": 5.28, "HSE06-D3(BJ)": 5.66, "rev-vdW-DF2": 5.11, "RPBE": 4.88, "ωB97M-V": 5.33}, {"member": "ScF₃(100) at its sixfold site", "note": "[surface] + 2 HCl → [vacancy] + ScFCl₂ + 2 HF. Its own record lists a doubt.", "r²SCAN+rVV10": 4.81, "HSE06-D3(BJ)": 5.21, "rev-vdW-DF2": 4.68, "RPBE": 4.51, "ωB97M-V": 4.83}, {"member": "SnF₄(001)", "note": "[surface] + 2 HCl → [vacancy] + SnF₂Cl₂ + 2 HF.", "r²SCAN+rVV10": 3.77, "HSE06-D3(BJ)": 3.08, "rev-vdW-DF2": 2.48, "ωB97M-V": 3.45}, {"member": "YF₃(010)", "note": "[surface] + 2 HCl → [vacancy] + YFCl₂ + 2 HF.", "r²SCAN+rVV10": 6.61, "HSE06-D3(BJ)": 5.9, "rev-vdW-DF2": 5.77, "RPBE": 3.65, "ωB97M-V": 6.69}, {"member": "YF₃(010) with one added YF₃ unit", "note": "[surface] + 2 HCl → [vacancy] + YFCl₂ + 2 HF.", "r²SCAN+rVV10": 3.53, "HSE06-D3(BJ)": 3.26, "rev-vdW-DF2": 3.17, "RPBE": 2.06, "ωB97M-V": 3.45}, {"member": "ZnF₂(101)", "note": "[surface] + 2 HCl → [vacancy] + ZnCl₂ + 2 HF.", "r²SCAN+rVV10": 2.41, "HSE06-D3(BJ)": 2.03, "rev-vdW-DF2": 1.78, "RPBE": 0.84, "ωB97M-V": 2.25}, {"member": "ZnF₂(110)", "note": "[surface] + 2 HCl → [vacancy] + ZnCl₂ + 2 HF. In r²SCAN+rVV10 the vacancy can heal by 0.7 eV.", "r²SCAN+rVV10": 2.72, "HSE06-D3(BJ)": 2.14, "rev-vdW-DF2": 1.88, "RPBE": 0.61, "ωB97M-V": 2.5}, {"member": "ZnF₂(110) with one added ZnF₂ unit", "note": "[surface] + 2 HCl → [vacancy] + ZnCl₂ + 2 HF.", "r²SCAN+rVV10": 1.25, "HSE06-D3(BJ)": 0.7, "rev-vdW-DF2": 0.57, "RPBE": -0.5, "ωB97M-V": 1.05}, {"member": "amorphous AlF₃", "note": "[surface] + 2 HCl → [vacancy] + AlFCl₂ + 2 HF. Its own record lists a doubt.", "r²SCAN+rVV10": 4.83, "HSE06-D3(BJ)": 4.24, "rev-vdW-DF2": 4.16, "RPBE": 2.83, "ωB97M-V": 4.63}, {"member": "amorphous AlOF", "note": "[surface] + 2 HCl → [vacancy] + AlFCl₂ + 2 HF. It starts from a rebuilt surface, 0.21 eV below the prepared one in r²SCAN+rVV10, in which the Al atom has 4 F and 2 O as neighbours. An O and an F have also traded sites about 5 Å from that atom, which gives 0.05 eV of that gain. Around the vacancy, 1 of the surface's own O has changed site. That state's energy includes this, on which the methods can differ much. In r²SCAN+rVV10 the vacancy can heal by 0.8 eV. Its own record lists a doubt.", "r²SCAN+rVV10": 6.0, "HSE06-D3(BJ)": 5.55, "rev-vdW-DF2": 5.07, "RPBE": 3.2, "ωB97M-V": 5.84}, {"member": "amorphous Al₂O₃ with 7.2 F per nm²", "note": "[surface] + 2 HCl → [vacancy] + AlFCl₂ + 2 HF. The whole face can rebuild to a lower form. Its own record lists a doubt.", "r²SCAN+rVV10": 3.76, "HSE06-D3(BJ)": 3.52, "rev-vdW-DF2": 3.24, "RPBE": 2.15, "ωB97M-V": 3.59}, {"member": "amorphous GaF₃", "note": "[surface] + 2 HCl → [vacancy] + GaFCl₂ + 2 HF. In r²SCAN+rVV10 the vacancy can heal by 0.1 eV. Its own record lists a doubt.", "r²SCAN+rVV10": 2.31, "HSE06-D3(BJ)": 1.86, "rev-vdW-DF2": 1.69, "RPBE": 0.93, "ωB97M-V": 2.16}, {"member": "amorphous HfF₄", "note": "[surface] + 2 HCl → [vacancy] + HfF₂Cl₂ + 2 HF. Its own record lists a doubt.", "r²SCAN+rVV10": 3.36, "HSE06-D3(BJ)": 2.97, "rev-vdW-DF2": 2.65, "RPBE": 1.14, "ωB97M-V": 3.42}, {"member": "amorphous HfOF₂", "note": "[surface] + 2 HCl → [vacancy] + HfF₂Cl₂ + 2 HF. It starts from a rebuilt surface, 0.24 eV below the prepared one in r²SCAN+rVV10, in which the Hf atom has moved 2.1 Å and has 6 F and 1 O as neighbours. Its own record lists a doubt.", "r²SCAN+rVV10": 3.56, "HSE06-D3(BJ)": 2.89, "rev-vdW-DF2": 2.67, "ωB97M-V": 3.65}, {"member": "amorphous HfO₂ with 6.7 F per nm²", "note": "[surface] + 2 HCl → [vacancy] + HfF₂Cl₂ + 2 HF. It starts from a rebuilt surface, 0.21 eV below the prepared one in r²SCAN+rVV10, in which the Hf atom has 5 F and 1 O as neighbours. An O and an F beside that atom have traded sites. Around the vacancy, 1 of the surface's own O has changed site. That state's energy includes this, on which the methods can differ much. The whole face can rebuild to a lower form. Its own record lists a doubt.", "r²SCAN+rVV10": 4.9, "HSE06-D3(BJ)": 4.51, "rev-vdW-DF2": 4.05, "RPBE": 2.4, "ωB97M-V": 5.03}, {"member": "amorphous ZrF₄", "note": "[surface] + 2 HCl → [vacancy] + ZrF₂Cl₂ + 2 HF. Its own record lists a doubt.", "r²SCAN+rVV10": 3.37, "HSE06-D3(BJ)": 3.02, "rev-vdW-DF2": 2.85, "ωB97M-V": 3.41}, {"member": "fluorinated MgO(111), with 13.1 F per nm²", "note": "[surface] + 2 HCl → [vacancy] + MgCl₂ + 2 HF. Its own record lists a doubt.", "r²SCAN+rVV10": 6.74, "HSE06-D3(BJ)": 6.6, "rev-vdW-DF2": 6.02, "RPBE": 4.75, "ωB97M-V": 6.55}, {"member": "fluorinated anatase TiO₂(101), with 10.3 F per nm²", "note": "[surface] + 2 HCl → [vacancy] + TiF₂Cl₂ + 2 HF. Around the vacancy, 1 of the surface's own O has changed site. That state's energy includes this, on which the methods can differ much.", "r²SCAN+rVV10": 3.96, "HSE06-D3(BJ)": 3.89, "rev-vdW-DF2": 3.26, "RPBE": 1.63, "ωB97M-V": 4.0}, {"member": "fluorinated bixbyite In₂O₃(111), with 3.4 F per nm²", "note": "[surface] + 2 HCl → [vacancy] + InFCl₂ + 2 HF.", "r²SCAN+rVV10": 5.39, "HSE06-D3(BJ)": 4.75, "rev-vdW-DF2": 4.33, "RPBE": 2.72, "ωB97M-V": 5.37}, {"member": "fluorinated bixbyite Y₂O₃(111), with 3.1 F per nm²", "note": "[surface] + 2 HCl → [vacancy] + YFCl₂ + 2 HF.", "r²SCAN+rVV10": 8.61, "HSE06-D3(BJ)": 8.24, "rev-vdW-DF2": 7.84, "RPBE": 5.98, "ωB97M-V": 8.88}, {"member": "fluorinated monoclinic HfO₂(-111), with 18.3 F per nm²", "note": "[surface] + 2 HCl → [vacancy] + HfF₂Cl₂ + 2 HF. It starts from a rebuilt surface, 1.19 eV below the prepared one in r²SCAN+rVV10, in which the Hf atom has already come out onto the surface, 6.3 Å from its site, and has 6 F as neighbours. An O and an F have also traded sites 8 Å from that atom, which gives 0.2 eV of that gain. The whole face can rebuild to a lower form. Its own record lists a doubt.", "r²SCAN+rVV10": 3.15, "HSE06-D3(BJ)": 2.83, "rev-vdW-DF2": 2.61, "RPBE": 1.46, "ωB97M-V": 3.23}, {"member": "fluorinated monoclinic ZrO₂(-111), with 18.0 F per nm²", "note": "[surface] + 2 HCl → [vacancy] + ZrF₂Cl₂ + 2 HF. It starts from a rebuilt surface, 0.85 eV below the prepared one in r²SCAN+rVV10, in which the Zr atom has already come out onto the surface, 6.4 Å from its site, and has 6 F as neighbours. An O and an F have also traded sites 8 Å from that atom, which gives 0.2 eV of that gain. The whole face can rebuild to a lower form. Its own record lists a doubt.", "r²SCAN+rVV10": 3.05, "HSE06-D3(BJ)": 2.76, "rev-vdW-DF2": 2.55, "RPBE": 1.37, "ωB97M-V": 3.14}, {"member": "fluorinated rutile SnO₂(110), with 9.3 F per nm²", "note": "[surface] + 2 HCl → [vacancy] + SnF₂Cl₂ + 2 HF. Its own record lists a doubt.", "r²SCAN+rVV10": 5.16, "HSE06-D3(BJ)": 4.77, "rev-vdW-DF2": 3.9, "RPBE": 1.93, "ωB97M-V": 5.14}, {"member": "fluorinated wurtzite ZnO(10-10), with 11.9 F per nm²", "note": "[surface] + 2 HCl → [vacancy] + ZnCl₂ + 2 HF. Around the vacancy, 1 of the surface's own O has changed site. That state's energy includes this, on which the methods can differ much. The whole face can rebuild to a lower form.", "r²SCAN+rVV10": 1.45, "HSE06-D3(BJ)": 1.14, "rev-vdW-DF2": 1.0}, {"member": "fluorinated α-Al₂O₃(0001), with 10.2 F per nm²", "note": "[surface] + 2 HCl → [vacancy] + AlFCl₂ + 2 HF. It starts from a rebuilt surface, 0.97 eV below the prepared one in r²SCAN+rVV10, in which the Al atom has moved 5.5 Å and has 3 F and 3 O as neighbours. Its own record lists a doubt.", "r²SCAN+rVV10": 4.89, "HSE06-D3(BJ)": 4.6, "rev-vdW-DF2": 4.36, "RPBE": 3.26, "ωB97M-V": 4.73}, {"member": "fluorinated α-Al₂O₃(0001), with 15.3 F per nm²", "note": "[surface] + 2 HCl → [vacancy] + AlFCl₂ + 2 HF. Its own record lists a doubt.", "r²SCAN+rVV10": 5.29, "HSE06-D3(BJ)": 4.91, "rev-vdW-DF2": 4.48, "RPBE": 2.85, "ωB97M-V": 5.1}, {"member": "fluorinated β-Ga₂O₃(010), with 11.6 F per nm²", "note": "[surface] + 2 HCl → [vacancy] + GaFCl₂ + 2 HF. In r²SCAN+rVV10 the vacancy can heal by 1.2 eV. The whole face can rebuild to a lower form.", "r²SCAN+rVV10": 4.17, "HSE06-D3(BJ)": 3.43, "rev-vdW-DF2": 3.21, "RPBE": 1.45, "ωB97M-V": 4.08}, {"member": "α-AlF₃(01-12) at its fivefold site", "note": "[surface] + 2 HCl → [vacancy] + AlFCl₂ + 2 HF. In r²SCAN+rVV10 the vacancy can heal by 0.7 eV.", "r²SCAN+rVV10": 6.13, "HSE06-D3(BJ)": 5.54, "rev-vdW-DF2": 5.24, "RPBE": 3.64, "ωB97M-V": 5.89}, {"member": "α-AlF₃(01-12) at its sixfold site", "note": "[surface] + 2 HCl → [vacancy] + AlFCl₂ + 2 HF. In r²SCAN+rVV10 the vacancy can heal by 0.8 eV.", "r²SCAN+rVV10": 6.2, "HSE06-D3(BJ)": 5.61, "rev-vdW-DF2": 5.29, "RPBE": 3.72, "ωB97M-V": 5.95}, {"member": "α-AlF₃(01-12) with one added AlF₃ unit", "note": "[surface] + 2 HCl → [vacancy] + AlFCl₂ + 2 HF.", "r²SCAN+rVV10": 3.95, "HSE06-D3(BJ)": 3.5, "rev-vdW-DF2": 3.33, "RPBE": 2.22, "ωB97M-V": 3.75}, {"member": "α-AlF₃(11-20)", "note": "[surface] + 2 HCl → [vacancy] + AlFCl₂ + 2 HF. In r²SCAN+rVV10 the vacancy can heal by 0.9 eV.", "r²SCAN+rVV10": 4.72, "HSE06-D3(BJ)": 4.22, "rev-vdW-DF2": 4.0, "RPBE": 2.64, "ωB97M-V": 4.49}, {"member": "β-PbF₂(111)", "note": "[surface] + 2 HCl → [vacancy] + PbCl₂ + 2 HF. With a first anionic ligand this site rebuilds locally, which in three cases gained only 0.1 to 0.2 eV in r²SCAN+rVV10. The other methods probably differ mostly over that, and not over the exchange. The vacancy rebuilds likewise. The whole face can rebuild to a lower form. Its own record lists a doubt.", "r²SCAN+rVV10": 2.02, "HSE06-D3(BJ)": 2.19, "rev-vdW-DF2": 2.54, "RPBE": 2.18, "ωB97M-V": 2.05}, {"member": "β-ZrF₄(-111)", "note": "[surface] + 2 HCl → [vacancy] + ZrF₂Cl₂ + 2 HF.", "r²SCAN+rVV10": 3.14, "HSE06-D3(BJ)": 2.71, "rev-vdW-DF2": 2.48, "RPBE": 1.0, "ωB97M-V": 3.18}, {"member": "β-ZrF₄(100)", "note": "[surface] + 2 HCl → [vacancy] + ZrF₂Cl₂ + 2 HF.", "r²SCAN+rVV10": 3.84, "HSE06-D3(BJ)": 3.39, "rev-vdW-DF2": 3.02, "RPBE": 1.13, "ωB97M-V": 3.93}, {"member": "β-ZrF₄(100) with one added ZrF₄ unit", "note": "[surface] + 2 HCl → [vacancy] + ZrF₂Cl₂ + 2 HF. It starts from a rebuilt surface, 0.06 eV below the prepared one in r²SCAN+rVV10, in which the Zr atom has 6 F as neighbours. HSE06-D3(BJ), rev-vdW-DF2 and above all RPBE put the prepared surface below the rebuilt one, which shifts their values wherever only one side is rebuilt.", "r²SCAN+rVV10": 2.49, "HSE06-D3(BJ)": 1.83, "rev-vdW-DF2": 1.67, "ωB97M-V": 2.55}]}, {"quantity": "the energy of the whole removal from the bulk crystal, in eV", "methods_and_checks": ["A model of a step in thermal atomic layer etching. Materials and reagents are varied systematically, so this pair needn't be a known or workable etch. Each value is the energy of its equation's right side less the left, so a large positive one is a very unfavourable step. What isn't in square brackets is a gas. Each gas is the one written molecule, though some would condense or form dimers, as those of Al and Ga do strongly. Plane-wave PAW DFT, with no zero-point terms. Learned potentials proposed the structures, r²SCAN+rVV10 converged them, and any other method is a single point on those. RPBE has no dispersion term, so can put a state that dispersion binds, as it does a large adsorbed molecule, far too high. This sort missed our check against the temperatures at which chlorosilanes and TiCl₄ begin to etch fluoride powders, which tests only an order. Over 17 cases, the energy of an atom's whole removal from one flat face in r²SCAN+rVV10 put 28 of 38 like pairs (74%) in the measured order, where the mark was 75% and chance gives 50%. Those cases rest on seven slabs, and no other ligand or sort of surface was tested. With two or more ligands on the atom, one search alone can miss a far lower form. "], "members": [{"member": "BaF₂(111)", "note": "[Ba's share of the crystal] + 2 HCl → BaCl₂ + 2 HF. It doesn't depend on the face.", "r²SCAN+rVV10": 3.56, "HSE06-D3(BJ)": 3.41, "rev-vdW-DF2": 3.38, "RPBE": 2.44, "ωB97M-V": 3.6}, {"member": "CaF₂(111)", "note": "[Ca's share of the crystal] + 2 HCl → CaCl₂ + 2 HF. It doesn't depend on the face.", "r²SCAN+rVV10": 4.17, "HSE06-D3(BJ)": 3.98, "rev-vdW-DF2": 3.87, "RPBE": 2.86, "ωB97M-V": 4.06}, {"member": "CdF₂(111)", "note": "[Cd's share of the crystal] + 2 HCl → CdCl₂ + 2 HF. It doesn't depend on the face.", "r²SCAN+rVV10": 1.65, "HSE06-D3(BJ)": 1.11, "rev-vdW-DF2": 0.98, "RPBE": -0.01, "ωB97M-V": 1.47}, {"member": "CoF₂(110)", "note": "[Co's share of the crystal] + 2 HCl → CoCl₂ + 2 HF. It doesn't depend on the face. Its own record lists a doubt.", "r²SCAN+rVV10": 2.19, "HSE06-D3(BJ)": 1.94, "rev-vdW-DF2": 1.42, "RPBE": 0.53}, {"member": "CrF₃(01-12) at its fivefold site", "note": "[Cr's share of the crystal] + 2 HCl → CrFCl₂ + 2 HF. It doesn't depend on the face. Its own record lists a doubt.", "r²SCAN+rVV10": 3.52, "HSE06-D3(BJ)": 3.02, "rev-vdW-DF2": 2.47, "RPBE": 1.4, "ωB97M-V": 3.5}, {"member": "FeF₃(01-12) at its fivefold site", "note": "[Fe's share of the crystal] + 2 HCl → FeFCl₂ + 2 HF. It doesn't depend on the face.", "r²SCAN+rVV10": 2.32, "HSE06-D3(BJ)": 1.91, "rev-vdW-DF2": 1.56, "RPBE": 0.6, "ωB97M-V": 2.41}, {"member": "GaF₃(01-12) at its fivefold site", "note": "[Ga's share of the crystal] + 2 HCl → GaFCl₂ + 2 HF. It doesn't depend on the face.", "r²SCAN+rVV10": 2.13, "HSE06-D3(BJ)": 1.61, "rev-vdW-DF2": 1.45, "RPBE": 0.38, "ωB97M-V": 1.93}, {"member": "GaF₃(01-12) at its sixfold site", "note": "[Ga's share of the crystal] + 2 HCl → GaFCl₂ + 2 HF. It doesn't depend on the face.", "r²SCAN+rVV10": 2.13, "HSE06-D3(BJ)": 1.61, "rev-vdW-DF2": 1.45, "RPBE": 0.38, "ωB97M-V": 1.93}, {"member": "GaF₃(01-12) with one added GaF₃ unit", "note": "[Ga's share of the crystal] + 2 HCl → GaFCl₂ + 2 HF. It doesn't depend on the face.", "r²SCAN+rVV10": 2.13, "HSE06-D3(BJ)": 1.61, "rev-vdW-DF2": 1.45, "RPBE": 0.38, "ωB97M-V": 1.93}, {"member": "HfF₄(-111)", "note": "[Hf's share of the crystal] + 2 HCl → HfF₂Cl₂ + 2 HF. It doesn't depend on the face.", "r²SCAN+rVV10": 3.09, "HSE06-D3(BJ)": 2.63, "rev-vdW-DF2": 2.39, "RPBE": 0.91, "ωB97M-V": 3.14}, {"member": "HfF₄(100)", "note": "[Hf's share of the crystal] + 2 HCl → HfF₂Cl₂ + 2 HF. It doesn't depend on the face.", "r²SCAN+rVV10": 3.09, "HSE06-D3(BJ)": 2.63, "rev-vdW-DF2": 2.39, "RPBE": 0.91, "ωB97M-V": 3.14}, {"member": "HfF₄(100) with one added HfF₄ unit", "note": "[Hf's share of the crystal] + 2 HCl → HfF₂Cl₂ + 2 HF. It doesn't depend on the face.", "r²SCAN+rVV10": 3.09, "HSE06-D3(BJ)": 2.63, "rev-vdW-DF2": 2.39, "RPBE": 0.91, "ωB97M-V": 3.14}, {"member": "InF₃(01-12)", "note": "[In's share of the crystal] + 2 HCl → InFCl₂ + 2 HF. It doesn't depend on the face.", "r²SCAN+rVV10": 2.4, "HSE06-D3(BJ)": 1.9, "rev-vdW-DF2": 1.73, "RPBE": 0.79, "ωB97M-V": 2.2}, {"member": "LaF₃(0001)", "note": "[La's share of the crystal] + 2 HCl → LaFCl₂ + 2 HF. It doesn't depend on the face.", "r²SCAN+rVV10": 4.62, "HSE06-D3(BJ)": 4.33, "rev-vdW-DF2": 4.12, "RPBE": 2.55, "ωB97M-V": 4.77}, {"member": "MgF₂(110)", "note": "[Mg's share of the crystal] + 2 HCl → MgCl₂ + 2 HF. It doesn't depend on the face.", "r²SCAN+rVV10": 3.96, "HSE06-D3(BJ)": 3.71, "rev-vdW-DF2": 3.54, "RPBE": 2.69, "ωB97M-V": 3.76}, {"member": "NiF₂(110)", "note": "[Ni's share of the crystal] + 2 HCl → NiCl₂ + 2 HF. It doesn't depend on the face.", "r²SCAN+rVV10": 2.39, "HSE06-D3(BJ)": 2.04, "RPBE": 0.44, "ωB97M-V": 2.41}, {"member": "ScF₃(100) at its fivefold site", "note": "[Sc's share of the crystal] + 2 HCl → ScFCl₂ + 2 HF. It doesn't depend on the face. Its own record lists a doubt.", "r²SCAN+rVV10": 4.0, "HSE06-D3(BJ)": 3.83, "rev-vdW-DF2": 3.6, "RPBE": 2.79, "ωB97M-V": 4.03}, {"member": "ScF₃(100) at its sixfold site", "note": "[Sc's share of the crystal] + 2 HCl → ScFCl₂ + 2 HF. It doesn't depend on the face. Its own record lists a doubt.", "r²SCAN+rVV10": 4.0, "HSE06-D3(BJ)": 3.83, "rev-vdW-DF2": 3.6, "RPBE": 2.79, "ωB97M-V": 4.03}, {"member": "SnF₄(001)", "note": "[Sn's share of the crystal] + 2 HCl → SnF₂Cl₂ + 2 HF. It doesn't depend on the face.", "r²SCAN+rVV10": 1.34, "HSE06-D3(BJ)": 0.78, "rev-vdW-DF2": 0.67, "RPBE": -0.45, "ωB97M-V": 1.12}, {"member": "YF₃(010)", "note": "[Y's share of the crystal] + 2 HCl → YFCl₂ + 2 HF. It doesn't depend on the face.", "r²SCAN+rVV10": 4.86, "HSE06-D3(BJ)": 4.43, "rev-vdW-DF2": 4.29, "RPBE": 2.76, "ωB97M-V": 4.85}, {"member": "YF₃(010) with one added YF₃ unit", "note": "[Y's share of the crystal] + 2 HCl → YFCl₂ + 2 HF. It doesn't depend on the face.", "r²SCAN+rVV10": 4.86, "HSE06-D3(BJ)": 4.43, "rev-vdW-DF2": 4.29, "RPBE": 2.76, "ωB97M-V": 4.85}, {"member": "ZnF₂(101)", "note": "[Zn's share of the crystal] + 2 HCl → ZnCl₂ + 2 HF. It doesn't depend on the face.", "r²SCAN+rVV10": 1.54, "HSE06-D3(BJ)": 1.13, "RPBE": 0.05, "ωB97M-V": 1.37}, {"member": "ZnF₂(110)", "note": "[Zn's share of the crystal] + 2 HCl → ZnCl₂ + 2 HF. It doesn't depend on the face.", "r²SCAN+rVV10": 1.54, "HSE06-D3(BJ)": 1.13, "RPBE": 0.05, "ωB97M-V": 1.37}, {"member": "ZnF₂(110) with one added ZnF₂ unit", "note": "[Zn's share of the crystal] + 2 HCl → ZnCl₂ + 2 HF. It doesn't depend on the face.", "r²SCAN+rVV10": 1.54, "HSE06-D3(BJ)": 1.13, "RPBE": 0.05, "ωB97M-V": 1.37}, {"member": "α-AlF₃(01-12) at its fivefold site", "note": "[Al's share of the crystal] + 2 HCl → AlFCl₂ + 2 HF. It doesn't depend on the face.", "r²SCAN+rVV10": 3.87, "HSE06-D3(BJ)": 3.45, "rev-vdW-DF2": 3.31, "RPBE": 2.21, "ωB97M-V": 3.68}, {"member": "α-AlF₃(01-12) at its sixfold site", "note": "[Al's share of the crystal] + 2 HCl → AlFCl₂ + 2 HF. It doesn't depend on the face.", "r²SCAN+rVV10": 3.87, "HSE06-D3(BJ)": 3.45, "rev-vdW-DF2": 3.31, "RPBE": 2.21, "ωB97M-V": 3.68}, {"member": "α-AlF₃(01-12) with one added AlF₃ unit", "note": "[Al's share of the crystal] + 2 HCl → AlFCl₂ + 2 HF. It doesn't depend on the face.", "r²SCAN+rVV10": 3.87, "HSE06-D3(BJ)": 3.45, "rev-vdW-DF2": 3.31, "RPBE": 2.21, "ωB97M-V": 3.68}, {"member": "α-AlF₃(11-20)", "note": "[Al's share of the crystal] + 2 HCl → AlFCl₂ + 2 HF. It doesn't depend on the face.", "r²SCAN+rVV10": 3.87, "HSE06-D3(BJ)": 3.45, "rev-vdW-DF2": 3.31, "RPBE": 2.21, "ωB97M-V": 3.68}, {"member": "β-PbF₂(111)", "note": "[Pb's share of the crystal] + 2 HCl → PbCl₂ + 2 HF. It doesn't depend on the face. Its own record lists a doubt.", "r²SCAN+rVV10": 1.75, "HSE06-D3(BJ)": 1.45, "rev-vdW-DF2": 1.51, "ωB97M-V": 1.68}, {"member": "β-ZrF₄(-111)", "note": "[Zr's share of the crystal] + 2 HCl → ZrF₂Cl₂ + 2 HF. It doesn't depend on the face.", "r²SCAN+rVV10": 2.98, "HSE06-D3(BJ)": 2.58, "rev-vdW-DF2": 2.35, "RPBE": 0.85, "ωB97M-V": 3.06}, {"member": "β-ZrF₄(100)", "note": "[Zr's share of the crystal] + 2 HCl → ZrF₂Cl₂ + 2 HF. It doesn't depend on the face.", "r²SCAN+rVV10": 2.98, "HSE06-D3(BJ)": 2.58, "rev-vdW-DF2": 2.35, "RPBE": 0.85, "ωB97M-V": 3.06}, {"member": "β-ZrF₄(100) with one added ZrF₄ unit", "note": "[Zr's share of the crystal] + 2 HCl → ZrF₂Cl₂ + 2 HF. It doesn't depend on the face.", "r²SCAN+rVV10": 2.98, "HSE06-D3(BJ)": 2.58, "rev-vdW-DF2": 2.35, "RPBE": 0.85, "ωB97M-V": 3.06}]}, {"quantity": "the energy of the whole removal from this site by that reagent, in eV", "methods_and_checks": ["A model of a step in thermal atomic layer etching. Materials and reagents are varied systematically, so this pair needn't be a known or workable etch. Each value is the energy of its equation's right side less the left, so a large positive one is a very unfavourable step. What isn't in square brackets is a gas. Each gas is the one written molecule, though some would condense or form dimers, as those of Al and Ga do strongly. Plane-wave PAW DFT, with no zero-point terms. Learned potentials proposed the structures, r²SCAN+rVV10 converged them, and any other method is a single point on those. RPBE has no dispersion term, so can put a state that dispersion binds, as it does a large adsorbed molecule, far too high. This sort missed our check against the temperatures at which chlorosilanes and TiCl₄ begin to etch fluoride powders, which tests only an order. Over 17 cases, the energy of an atom's whole removal from one flat face in r²SCAN+rVV10 put 28 of 38 like pairs (74%) in the measured order, where the mark was 75% and chance gives 50%. Those cases rest on seven slabs, and no other ligand or sort of surface was tested. With two or more ligands on the atom, one search alone can miss a far lower form. "], "members": [{"member": "BaF₂(111)", "note": "[surface] + 2 SiCl₄ → [vacancy] + BaCl₂ + 2 SiFCl₃.", "r²SCAN+rVV10": 4.42, "HSE06-D3(BJ)": 4.39, "rev-vdW-DF2": 4.23, "RPBE": 3.03, "ωB97M-V": 4.6}, {"member": "CaF₂(111)", "note": "[surface] + 2 SiCl₄ → [vacancy] + CaCl₂ + 2 SiFCl₃.", "r²SCAN+rVV10": 5.01, "HSE06-D3(BJ)": 5.0, "rev-vdW-DF2": 4.7, "RPBE": 3.49, "ωB97M-V": 5.08}, {"member": "CdF₂(111)", "note": "[surface] + 2 SiCl₄ → [vacancy] + CdCl₂ + 2 SiFCl₃.", "r²SCAN+rVV10": 2.04, "HSE06-D3(BJ)": 1.51, "rev-vdW-DF2": 1.27, "RPBE": -0.03, "ωB97M-V": 1.94}, {"member": "CoF₂(110)", "note": "[surface] + 2 SiCl₄ → [vacancy] + CoCl₂ + 2 SiFCl₃. In r²SCAN+rVV10 the vacancy can heal by 0.5 eV. HSE06-D3(BJ), RPBE and rev-vdW-DF2 are less sure here. Its own record lists a doubt.", "r²SCAN+rVV10": 2.35, "HSE06-D3(BJ)": 2.21, "rev-vdW-DF2": 1.33, "RPBE": 0.05}, {"member": "CrF₃(01-12) at its fivefold site", "note": "[surface] + 2 SiCl₄ → [vacancy] + CrFCl₂ + 2 SiFCl₃. In r²SCAN+rVV10 the vacancy can heal by 1.5 eV. HSE06-D3(BJ) and rev-vdW-DF2 are less sure here. Its own record lists a doubt. ", "r²SCAN+rVV10": 4.93, "HSE06-D3(BJ)": 4.65, "rev-vdW-DF2": 3.61, "RPBE": 1.99}, {"member": "FeF₃(01-12) at its fivefold site", "note": "[surface] + 2 SiCl₄ → [vacancy] + FeFCl₂ + 2 SiFCl₃. In r²SCAN+rVV10 the vacancy can heal by 0.5 eV. HSE06-D3(BJ) is less sure here.", "r²SCAN+rVV10": 3.17, "HSE06-D3(BJ)": 2.82, "rev-vdW-DF2": 2.24, "RPBE": 0.97, "ωB97M-V": 3.31}, {"member": "GaF₃(01-12) at its fivefold site", "note": "[surface] + 2 SiCl₄ → [vacancy] + GaFCl₂ + 2 SiFCl₃. In r²SCAN+rVV10 the vacancy can heal by 1.1 eV.", "r²SCAN+rVV10": 2.87, "HSE06-D3(BJ)": 2.44, "rev-vdW-DF2": 2.0, "RPBE": 0.6, "ωB97M-V": 2.68}, {"member": "GaF₃(01-12) at its sixfold site", "note": "[surface] + 2 SiCl₄ → [vacancy] + GaFCl₂ + 2 SiFCl₃. In r²SCAN+rVV10 the vacancy can heal by 1.0 eV.", "r²SCAN+rVV10": 2.78, "HSE06-D3(BJ)": 2.32, "rev-vdW-DF2": 1.9, "RPBE": 0.38, "ωB97M-V": 2.52}, {"member": "GaF₃(01-12) with one added GaF₃ unit", "note": "[surface] + 2 SiCl₄ → [vacancy] + GaFCl₂ + 2 SiFCl₃.", "r²SCAN+rVV10": 1.12, "HSE06-D3(BJ)": 0.7, "rev-vdW-DF2": 0.43, "ωB97M-V": 0.94}, {"member": "HfF₄(-111)", "note": "[surface] + 2 SiCl₄ → [vacancy] + HfF₂Cl₂ + 2 SiFCl₃. This slab ends otherwise than ZrF₄'s of the same face, with two terminal F on the site for one, so their difference isn't the element's.", "r²SCAN+rVV10": 2.24, "HSE06-D3(BJ)": 2.17, "RPBE": 0.67, "ωB97M-V": 2.27}, {"member": "HfF₄(100)", "note": "[surface] + 2 SiCl₄ → [vacancy] + HfF₂Cl₂ + 2 SiFCl₃.", "r²SCAN+rVV10": 2.93, "HSE06-D3(BJ)": 2.61, "rev-vdW-DF2": 2.15, "RPBE": 0.31, "ωB97M-V": 3.01}, {"member": "HfF₄(100) with one added HfF₄ unit", "note": "[surface] + 2 SiCl₄ → [vacancy] + HfF₂Cl₂ + 2 SiFCl₃. It starts from a rebuilt surface, 0.09 eV below the prepared one in r²SCAN+rVV10, in which the Hf atom has 6 F as neighbours. HSE06-D3(BJ), rev-vdW-DF2 and above all RPBE put the prepared surface below the rebuilt one, which shifts their values wherever only one side is rebuilt.", "HSE06-D3(BJ)": 0.99, "ωB97M-V": 1.59}, {"member": "InF₃(01-12)", "note": "[surface] + 2 SiCl₄ → [vacancy] + InFCl₂ + 2 SiFCl₃.", "r²SCAN+rVV10": 2.51, "HSE06-D3(BJ)": 2.12, "rev-vdW-DF2": 1.68, "RPBE": 0.41, "ωB97M-V": 2.32}, {"member": "LaF₃(0001)", "note": "[surface] + 2 SiCl₄ → [vacancy] + LaFCl₂ + 2 SiFCl₃.", "r²SCAN+rVV10": 5.27, "HSE06-D3(BJ)": 4.93, "rev-vdW-DF2": 4.55, "RPBE": 2.29, "ωB97M-V": 5.5}, {"member": "MgF₂(110)", "note": "[surface] + 2 SiCl₄ → [vacancy] + MgCl₂ + 2 SiFCl₃. In r²SCAN+rVV10 the vacancy can heal by 1.0 eV.", "r²SCAN+rVV10": 4.71, "HSE06-D3(BJ)": 4.56, "rev-vdW-DF2": 4.19, "RPBE": 3.1, "ωB97M-V": 4.49}, {"member": "NiF₂(110)", "note": "[surface] + 2 SiCl₄ → [vacancy] + NiCl₂ + 2 SiFCl₃. In r²SCAN+rVV10 the vacancy can heal by 0.9 eV. HSE06-D3(BJ) and rev-vdW-DF2 are less sure here.", "r²SCAN+rVV10": 3.27, "HSE06-D3(BJ)": 2.99, "rev-vdW-DF2": 1.88, "RPBE": 0.61, "ωB97M-V": 3.35}, {"member": "ScF₃(100) at its fivefold site", "note": "[surface] + 2 SiCl₄ → [vacancy] + ScFCl₂ + 2 SiFCl₃. In r²SCAN+rVV10 the vacancy can heal by 0.5 eV. Its own record lists a doubt.", "r²SCAN+rVV10": 4.19, "HSE06-D3(BJ)": 4.79, "rev-vdW-DF2": 4.16, "RPBE": 3.96, "ωB97M-V": 4.29}, {"member": "ScF₃(100) at its sixfold site", "note": "[surface] + 2 SiCl₄ → [vacancy] + ScFCl₂ + 2 SiFCl₃. Its own record lists a doubt.", "r²SCAN+rVV10": 3.72, "HSE06-D3(BJ)": 4.34, "rev-vdW-DF2": 3.72, "RPBE": 3.58, "ωB97M-V": 3.79}, {"member": "SnF₄(001)", "note": "[surface] + 2 SiCl₄ → [vacancy] + SnF₂Cl₂ + 2 SiFCl₃.", "r²SCAN+rVV10": 2.68, "HSE06-D3(BJ)": 2.21, "rev-vdW-DF2": 1.53, "RPBE": -0.2, "ωB97M-V": 2.41}, {"member": "YF₃(010)", "note": "[surface] + 2 SiCl₄ → [vacancy] + YFCl₂ + 2 SiFCl₃.", "r²SCAN+rVV10": 5.52, "HSE06-D3(BJ)": 5.03, "rev-vdW-DF2": 4.81, "RPBE": 2.73, "ωB97M-V": 5.65}, {"member": "YF₃(010) with one added YF₃ unit", "note": "[surface] + 2 SiCl₄ → [vacancy] + YFCl₂ + 2 SiFCl₃.", "r²SCAN+rVV10": 2.45, "HSE06-D3(BJ)": 2.39, "rev-vdW-DF2": 2.21, "RPBE": 1.13, "ωB97M-V": 2.41}, {"member": "ZnF₂(101)", "note": "[surface] + 2 SiCl₄ → [vacancy] + ZnCl₂ + 2 SiFCl₃.", "HSE06-D3(BJ)": 1.17, "RPBE": -0.09, "ωB97M-V": 1.21}, {"member": "ZnF₂(110)", "note": "[surface] + 2 SiCl₄ → [vacancy] + ZnCl₂ + 2 SiFCl₃. In r²SCAN+rVV10 the vacancy can heal by 0.7 eV.", "r²SCAN+rVV10": 1.63, "HSE06-D3(BJ)": 1.27, "rev-vdW-DF2": 0.92, "ωB97M-V": 1.46}, {"member": "ZnF₂(110) with one added ZnF₂ unit", "note": "[surface] + 2 SiCl₄ → [vacancy] + ZnCl₂ + 2 SiFCl₃.", "r²SCAN+rVV10": 0.16, "HSE06-D3(BJ)": -0.16, "rev-vdW-DF2": -0.38, "RPBE": -1.42, "ωB97M-V": 0.01}, {"member": "amorphous AlF₃", "note": "[surface] + 2 SiCl₄ → [vacancy] + AlFCl₂ + 2 SiFCl₃. Its own record lists a doubt.", "r²SCAN+rVV10": 3.74, "HSE06-D3(BJ)": 3.37, "rev-vdW-DF2": 3.2, "RPBE": 1.91, "ωB97M-V": 3.59}, {"member": "amorphous AlOF", "note": "[surface] + 2 SiCl₄ → [vacancy] + AlFCl₂ + 2 SiFCl₃. It starts from a rebuilt surface, 0.21 eV below the prepared one in r²SCAN+rVV10, in which the Al atom has 4 F and 2 O as neighbours. An O and an F have also traded sites about 5 Å from that atom, which gives 0.05 eV of that gain. Around the vacancy, 1 of the surface's own O has changed site. That state's energy includes this, on which the methods can differ much. In r²SCAN+rVV10 the vacancy can heal by 0.8 eV. Its own record lists a doubt.", "r²SCAN+rVV10": 4.92, "HSE06-D3(BJ)": 4.68, "rev-vdW-DF2": 4.11, "RPBE": 2.27, "ωB97M-V": 4.8}, {"member": "amorphous Al₂O₃ with 7.2 F per nm²", "note": "[surface] + 2 SiCl₄ → [vacancy] + AlFCl₂ + 2 SiFCl₃. The whole face can rebuild to a lower form. Its own record lists a doubt.", "r²SCAN+rVV10": 2.67, "HSE06-D3(BJ)": 2.65, "rev-vdW-DF2": 2.28, "RPBE": 1.23, "ωB97M-V": 2.54}, {"member": "amorphous GaF₃", "note": "[surface] + 2 SiCl₄ → [vacancy] + GaFCl₂ + 2 SiFCl₃. In r²SCAN+rVV10 the vacancy can heal by 0.1 eV. Its own record lists a doubt.", "r²SCAN+rVV10": 1.22, "HSE06-D3(BJ)": 0.99, "RPBE": 0.01, "ωB97M-V": 1.12}, {"member": "amorphous HfF₄", "note": "[surface] + 2 SiCl₄ → [vacancy] + HfF₂Cl₂ + 2 SiFCl₃. Its own record lists a doubt.", "r²SCAN+rVV10": 2.28, "HSE06-D3(BJ)": 2.1, "rev-vdW-DF2": 1.69, "ωB97M-V": 2.37}, {"member": "amorphous HfOF₂", "note": "[surface] + 2 SiCl₄ → [vacancy] + HfF₂Cl₂ + 2 SiFCl₃. It starts from a rebuilt surface, 0.24 eV below the prepared one in r²SCAN+rVV10, in which the Hf atom has moved 2.1 Å and has 6 F and 1 O as neighbours. Its own record lists a doubt.", "r²SCAN+rVV10": 2.47, "HSE06-D3(BJ)": 2.02, "rev-vdW-DF2": 1.71, "ωB97M-V": 2.61}, {"member": "amorphous HfO₂ with 6.7 F per nm²", "note": "[surface] + 2 SiCl₄ → [vacancy] + HfF₂Cl₂ + 2 SiFCl₃. It starts from a rebuilt surface, 0.21 eV below the prepared one in r²SCAN+rVV10, in which the Hf atom has 5 F and 1 O as neighbours. An O and an F beside that atom have traded sites. Around the vacancy, 1 of the surface's own O has changed site. That state's energy includes this, on which the methods can differ much. The whole face can rebuild to a lower form. Its own record lists a doubt.", "r²SCAN+rVV10": 3.81, "HSE06-D3(BJ)": 3.65, "rev-vdW-DF2": 3.09, "RPBE": 1.48, "ωB97M-V": 3.98}, {"member": "amorphous ZrF₄", "note": "[surface] + 2 SiCl₄ → [vacancy] + ZrF₂Cl₂ + 2 SiFCl₃. Its own record lists a doubt.", "r²SCAN+rVV10": 2.28, "HSE06-D3(BJ)": 2.16, "rev-vdW-DF2": 1.89, "ωB97M-V": 2.37}, {"member": "fluorinated MgO(111), with 13.1 F per nm²", "note": "[surface] + 2 SiCl₄ → [vacancy] + MgCl₂ + 2 SiFCl₃. Its own record lists a doubt.", "r²SCAN+rVV10": 5.65, "HSE06-D3(BJ)": 5.74, "rev-vdW-DF2": 5.06, "RPBE": 3.83, "ωB97M-V": 5.5}, {"member": "fluorinated anatase TiO₂(101), with 10.3 F per nm²", "note": "[surface] + 2 SiCl₄ → [vacancy] + TiF₂Cl₂ + 2 SiFCl₃. Around the vacancy, 1 of the surface's own O has changed site. That state's energy includes this, on which the methods can differ much.", "r²SCAN+rVV10": 2.88, "HSE06-D3(BJ)": 3.03, "rev-vdW-DF2": 2.3, "RPBE": 0.7, "ωB97M-V": 2.95}, {"member": "fluorinated bixbyite In₂O₃(111), with 3.4 F per nm²", "note": "[surface] + 2 SiCl₄ → [vacancy] + InFCl₂ + 2 SiFCl₃.", "r²SCAN+rVV10": 4.3, "HSE06-D3(BJ)": 3.88, "rev-vdW-DF2": 3.37, "RPBE": 1.8, "ωB97M-V": 4.32}, {"member": "fluorinated bixbyite Y₂O₃(111), with 3.1 F per nm²", "note": "[surface] + 2 SiCl₄ → [vacancy] + YFCl₂ + 2 SiFCl₃.", "r²SCAN+rVV10": 7.52, "HSE06-D3(BJ)": 7.37, "rev-vdW-DF2": 6.88, "RPBE": 5.06, "ωB97M-V": 7.83}, {"member": "fluorinated monoclinic HfO₂(-111), with 18.3 F per nm²", "note": "[surface] + 2 SiCl₄ → [vacancy] + HfF₂Cl₂ + 2 SiFCl₃. It starts from a rebuilt surface, 1.19 eV below the prepared one in r²SCAN+rVV10, in which the Hf atom has already come out onto the surface, 6.3 Å from its site, and has 6 F as neighbours. An O and an F have also traded sites 8 Å from that atom, which gives 0.2 eV of that gain. The whole face can rebuild to a lower form. Its own record lists a doubt.", "r²SCAN+rVV10": 2.06, "HSE06-D3(BJ)": 1.97, "rev-vdW-DF2": 1.65, "RPBE": 0.53, "ωB97M-V": 2.19}, {"member": "fluorinated monoclinic ZrO₂(-111), with 18.0 F per nm²", "note": "[surface] + 2 SiCl₄ → [vacancy] + ZrF₂Cl₂ + 2 SiFCl₃. It starts from a rebuilt surface, 0.85 eV below the prepared one in r²SCAN+rVV10, in which the Zr atom has already come out onto the surface, 6.4 Å from its site, and has 6 F as neighbours. An O and an F have also traded sites 8 Å from that atom, which gives 0.2 eV of that gain. The whole face can rebuild to a lower form. Its own record lists a doubt.", "r²SCAN+rVV10": 1.96, "HSE06-D3(BJ)": 1.89, "rev-vdW-DF2": 1.59, "RPBE": 0.44, "ωB97M-V": 2.1}, {"member": "fluorinated rutile SnO₂(110), with 9.3 F per nm²", "note": "[surface] + 2 SiCl₄ → [vacancy] + SnF₂Cl₂ + 2 SiFCl₃. Its own record lists a doubt.", "r²SCAN+rVV10": 4.08, "HSE06-D3(BJ)": 3.91, "rev-vdW-DF2": 2.94, "RPBE": 1.0, "ωB97M-V": 4.1}, {"member": "fluorinated wurtzite ZnO(10-10), with 11.9 F per nm²", "note": "[surface] + 2 SiCl₄ → [vacancy] + ZnCl₂ + 2 SiFCl₃. Around the vacancy, 1 of the surface's own O has changed site. That state's energy includes this, on which the methods can differ much. The whole face can rebuild to a lower form.", "r²SCAN+rVV10": 0.36, "rev-vdW-DF2": 0.04, "RPBE": -0.74, "ωB97M-V": 0.28}, {"member": "fluorinated α-Al₂O₃(0001), with 10.2 F per nm²", "note": "[surface] + 2 SiCl₄ → [vacancy] + AlFCl₂ + 2 SiFCl₃. It starts from a rebuilt surface, 0.97 eV below the prepared one in r²SCAN+rVV10, in which the Al atom has moved 5.5 Å and has 3 F and 3 O as neighbours. Its own record lists a doubt.", "r²SCAN+rVV10": 3.81, "HSE06-D3(BJ)": 3.73, "rev-vdW-DF2": 3.41, "RPBE": 2.34, "ωB97M-V": 3.69}, {"member": "fluorinated α-Al₂O₃(0001), with 15.3 F per nm²", "note": "[surface] + 2 SiCl₄ → [vacancy] + AlFCl₂ + 2 SiFCl₃. Its own record lists a doubt.", "r²SCAN+rVV10": 4.21, "HSE06-D3(BJ)": 4.05, "rev-vdW-DF2": 3.53, "RPBE": 1.93, "ωB97M-V": 4.06}, {"member": "fluorinated β-Ga₂O₃(010), with 11.6 F per nm²", "note": "[surface] + 2 SiCl₄ → [vacancy] + GaFCl₂ + 2 SiFCl₃. In r²SCAN+rVV10 the vacancy can heal by 1.2 eV. The whole face can rebuild to a lower form.", "r²SCAN+rVV10": 3.09, "HSE06-D3(BJ)": 2.56, "rev-vdW-DF2": 2.25, "RPBE": 0.53, "ωB97M-V": 3.04}, {"member": "α-AlF₃(01-12) at its fivefold site", "note": "[surface] + 2 SiCl₄ → [vacancy] + AlFCl₂ + 2 SiFCl₃. In r²SCAN+rVV10 the vacancy can heal by 0.7 eV.", "r²SCAN+rVV10": 5.04, "HSE06-D3(BJ)": 4.67, "rev-vdW-DF2": 4.28, "RPBE": 2.72, "ωB97M-V": 4.85}, {"member": "α-AlF₃(01-12) at its sixfold site", "note": "[surface] + 2 SiCl₄ → [vacancy] + AlFCl₂ + 2 SiFCl₃. In r²SCAN+rVV10 the vacancy can heal by 0.8 eV.", "r²SCAN+rVV10": 5.11, "HSE06-D3(BJ)": 4.74, "rev-vdW-DF2": 4.33, "RPBE": 2.8, "ωB97M-V": 4.91}, {"member": "α-AlF₃(01-12) with one added AlF₃ unit", "note": "[surface] + 2 SiCl₄ → [vacancy] + AlFCl₂ + 2 SiFCl₃.", "r²SCAN+rVV10": 2.86, "HSE06-D3(BJ)": 2.63, "rev-vdW-DF2": 2.37, "RPBE": 1.29, "ωB97M-V": 2.7}, {"member": "α-AlF₃(11-20)", "note": "[surface] + 2 SiCl₄ → [vacancy] + AlFCl₂ + 2 SiFCl₃. In r²SCAN+rVV10 the vacancy can heal by 0.9 eV.", "r²SCAN+rVV10": 3.63, "HSE06-D3(BJ)": 3.35, "rev-vdW-DF2": 3.04, "RPBE": 1.71, "ωB97M-V": 3.44}, {"member": "β-PbF₂(111)", "note": "[surface] + 2 SiCl₄ → [vacancy] + PbCl₂ + 2 SiFCl₃. With a first anionic ligand this site rebuilds locally, which in three cases gained only 0.1 to 0.2 eV in r²SCAN+rVV10. The other methods probably differ mostly over that, and not over the exchange. The vacancy rebuilds likewise. The whole face can rebuild to a lower form. Its own record lists a doubt.", "r²SCAN+rVV10": 0.93, "rev-vdW-DF2": 1.58, "RPBE": 1.26, "ωB97M-V": 1.01}, {"member": "β-ZrF₄(-111)", "note": "[surface] + 2 SiCl₄ → [vacancy] + ZrF₂Cl₂ + 2 SiFCl₃.", "r²SCAN+rVV10": 2.05, "HSE06-D3(BJ)": 1.84, "rev-vdW-DF2": 1.52, "RPBE": 0.08, "ωB97M-V": 2.13}, {"member": "β-ZrF₄(100)", "note": "[surface] + 2 SiCl₄ → [vacancy] + ZrF₂Cl₂ + 2 SiFCl₃.", "r²SCAN+rVV10": 2.76, "HSE06-D3(BJ)": 2.52, "rev-vdW-DF2": 2.06, "RPBE": 0.2, "ωB97M-V": 2.88}, {"member": "β-ZrF₄(100) with one added ZrF₄ unit", "note": "[surface] + 2 SiCl₄ → [vacancy] + ZrF₂Cl₂ + 2 SiFCl₃. It starts from a rebuilt surface, 0.06 eV below the prepared one in r²SCAN+rVV10, in which the Zr atom has 6 F as neighbours. HSE06-D3(BJ), rev-vdW-DF2 and above all RPBE put the prepared surface below the rebuilt one, which shifts their values wherever only one side is rebuilt.", "r²SCAN+rVV10": 1.41, "ωB97M-V": 1.51}]}]}